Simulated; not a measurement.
{"material": "Sr in Ir at 750 K", "family": "solutes at the grain boundaries of liners, plugs and other chip metals", "design": {"metal": "Ir", "solute": "Sr", "kelvin": 750}, "subject": "A solute's segregation to high-angle grain boundaries of a metal", "method": "The DFT code: r²SCAN with PAW at 420 eV and Gaussian smearing of 0.2 eV, extrapolated to none, with spin where the host is Co, and a starting spin on solutes that may keep one. One solute lies in a crystal of 96 to 128 atoms, or at one of three high-angle boundaries in a periodic bicrystal of 80 to 112. The learned potential PET-OMat (or PET-MAD, for Ti, and for O and F in Co, Mo and W) picks up to four sites at each, and DFT relaxes them. The boundaries' widths, the harmonic vibrations and the thermal expansion come from such a potential. White and Coghlan's isotherm combines the sites. Each energy is corrected, from DFT's stress, for the strain that the cell would release if the grain could swell or the boundary widen. The boundary's stiffness is the potential's.", "check_against_measurements": {"summary": "No usable free energy of one solute was found measured in any of these metals, so the checks are on others. On fourteen pairs in Cu, Ni, Al, Pt and Nb, the change between two solutes was 0.28 eV off, against 0.46 for predicting no change, and on ten in Fe it was 0.55 against 0.35, mostly since P and S were 1.1 and 0.7 eV too strong, with nearly every large change in the right direction. The measured values were about 0.6 of ours, so the error grows with the strength. Four pairs in hcp metals were checked, which is too few for a verdict. Ca and Y in Mg (−0.37 and −0.25 eV) were near the −0.32 and −0.27 that we derived from single boundaries' profiles (Mouhib 2024, whose own value from the peak is about −0.16, and Robson 2016). Co and Cr in Zr were too strong by 1.2 and 0.5 eV, against tracer diffusion's −0.07 and 0 (Corvalán Moya 2007), and the cause is unchecked. In an as-grown Ru film, which needn't be at equilibrium, one impurity that segregates in our calculation wasn't enriched at the boundaries (Wang and co-workers). Nothing checks the deepest site or the added volume, and the clean boundaries' energies, which the reports print, failed a check against hot metals, by threefold in W and Mo.", "properties": {"free energy of segregation to the boundaries": {"bar": "unchecked", "least_change_taken_as_resolved": "0.7 eV"}}, "failed": {"a clean boundary's energy": "an error in a change of 0.60 in the logarithm, against a bar of 0.30 and 0.50 for predicting no change"}}, "limits": "Three ordered boundaries stand for a polycrystal's. The sites fill independently, so solutes neither attract nor repel one another, beyond their own images 5 to 10 Å away. Whether the solute would dissolve or precipitate isn't tested. A site is set aside if the boundary rebuilds around it and stays so without the solute. In the small cell one grain can slide about 1 Å towards a solute. Such sites are kept, and their number is rough. A solute with no preference comes out near −0.05 eV, since the sites that are counted can make several monolayers. The boundaries in Ti, hcp Co and Au include twins or other boundaries of low energy, since some that are more general rebuild in the potential. r²SCAN in the DFT code gives hcp Co a fault of −75 mJ/m², against a measured 27 (Korner 1983), and magnetises Pd, which is held nonmagnetic here. The causes are unchecked. A solute with spin starts from one state in each cell, and no lower one is sought. In test cells of non-magnetic metals, of which only Cu's had a grain boundary, other starts lowered none by more than 0.13 eV, except Co in Au (0.7 eV). At the twist boundaries of Ti and hcp Co, the k-mesh lacks some of the cell's symmetry along its long axis, which the DFT code may warn of. The effect wasn't measured.", "values": [{"property": "volume that one dissolved atom adds", "value": 10.416, "unit": "Å³"}, {"property": "free energy of segregation to the boundaries", "value": -2.454, "unit": "eV"}, {"property": "segregation energy at the deepest site that was calculated", "value": -2.92, "unit": "eV"}], "free_energy_of_segregation_eV_by_kelvin": {"400": -2.531, "500": -2.509, "600": -2.487, "700": -2.465, "800": -2.442, "900": -2.419}, "report": "Ir is fcc here, with a = 3.844 Å and a bulk modulus of 377 GPa.\nIn the grain, Sr (in place of one Ir, 12 neighbours at 2.81 Å and the next at 3.82) changes the volume by +10.42 Å³, or +73% of one Ir atom's. The learned potential PET-OMat relaxed that cell, and r²SCAN relaxed it further.\nThe energy to move one Sr from the grain to each site, without vibrations, so that a negative one attracts it. The learned potential PET-OMat picked and first relaxed these sites, and r²SCAN in the DFT code relaxed them further wherever its forces asked for that. A site's number names a place in that clean boundary, and is the same for every solute in this metal. Its count can take in other sites that are nearly alike.\n  Σ5(210) tilt, clean 1.67 J/m² at 0 K:\n    -2.92 eV, counted as 6.1 sites/nm² (in place of one Ir, 0.0 Å from site 3, 12 neighbours at 2.93–2.97 Å and the next at 3.84)\n    -2.62 eV, counted as 12.1 sites/nm² (in place of one Ir, 0.6 Å from site 4, 15 neighbours at 2.78–3.48 Å and the next at 3.75)\n  Σ9(221) tilt, clean 1.33 J/m² at 0 K:\n    -1.71 eV, counted as 9.0 sites/nm² (in place of one Ir, 0.6 Å from site 2, with like sites only 2.72 Å apart, 15 neighbours at 2.59–3.58 Å and the next at 3.86)\n    -1.16 eV, counted as 9.0 sites/nm² (in place of one Ir, 0.5 Å from site 4, with like sites only 2.72 Å apart, 14 neighbours at 2.71–3.50 Å and the next at 3.77)\n  Σ5(100) twist, clean 1.35 J/m² at 0 K:\n    -2.05 eV, counted as 5.4 sites/nm² (in place of one Ir, 0.0 Å from site 2, 12 neighbours at 2.86–2.94 Å and the next at 3.80)\n    Sites set aside, since the metal stayed rebuilt in the potential once the solute was gone: 1.\nTo the three boundaries together, at 750 K and a quarter of a monolayer, the free energy of segregation is -2.45 eV. It would be -2.55 without the vibrations and thermal expansion, which are the learned potential's, on the structures that it relaxed.", "cells": [{"cell": "clean grain", "k_mesh": [6, 6, 6], "energy_eV": -1290461.7079003535, "stress_GPa": [[-0.1337, -0.0, -0.0], [-0.0, -0.1337, 0.0], [-0.0, 0.0, -0.1337]], "total_site_moment_bohr_magnetons": 0.0, "start_made_by": "the ideal lattice", "start_angstrom": {"symbols": ["Ir", "Ir", "Ir", "Ir", "Ir", "Ir", "Ir", "Ir", "Ir", "Ir", "Ir", "Ir", "Ir", "Ir", "Ir", "Ir", "Ir", "Ir", "Ir", "Ir", "Ir", "Ir", "Ir", "Ir", "Ir", "Ir", "Ir", "Ir", "Ir", "Ir", "Ir", "Ir", "Ir", "Ir", "Ir", "Ir", "Ir", "Ir", "Ir", "Ir", "Ir", "Ir", "Ir", "Ir", "Ir", "Ir", "Ir", "Ir", "Ir", "Ir", "Ir", "Ir", "Ir", "Ir", "Ir", "Ir", "Ir", "Ir", "Ir", "Ir", "Ir", "Ir", "Ir", "Ir", "Ir", "Ir", "Ir", "Ir", "Ir", "Ir", "Ir", "Ir", "Ir", "Ir", "Ir", "Ir", "Ir", "Ir", "Ir", "Ir", "Ir", "Ir", "Ir", "Ir", "Ir", "Ir", "Ir", "Ir", "Ir", "Ir", "Ir", "Ir", "Ir", "Ir", "Ir", "Ir", "Ir", "Ir", "Ir", "Ir", "Ir", "Ir", "Ir", "Ir", "Ir", "Ir", "Ir", "Ir"], "cell": [[11.5329, 0.0, 0.0], [0.0, 11.5329, 0.0], [0.0, 0.0, 11.5329]], "positions": [[0.0, 0.0, 0.0], [0.0, 1.92215, 1.92215], [1.92215, 0.0, 1.92215], [1.92215, 1.92215, 0.0], [0.0, 0.0, 3.8443], [0.0, 1.92215, 5.76645], [1.92215, 0.0, 5.76645], [1.92215, 1.92215, 3.8443], [0.0, 0.0, 7.6886], [0.0, 1.92215, 9.61075], [1.92215, 0.0, 9.61075], [1.92215, 1.92215, 7.6886], [0.0, 3.8443, 0.0], [0.0, 5.76645, 1.92215], [1.92215, 3.8443, 1.92215], [1.92215, 5.76645, 0.0], [0.0, 3.8443, 3.8443], [0.0, 5.76645, 5.76645], [1.92215, 3.8443, 5.76645], [1.92215, 5.76645, 3.8443], [0.0, 3.8443, 7.6886], [0.0, 5.76645, 9.61075], [1.92215, 3.8443, 9.61075], [1.92215, 5.76645, 7.6886], [0.0, 7.6886, 0.0], [0.0, 9.61075, 1.92215], [1.92215, 7.6886, 1.92215], [1.92215, 9.61075, 0.0], [0.0, 7.6886, 3.8443], [0.0, 9.61075, 5.76645], [1.92215, 7.6886, 5.76645], [1.92215, 9.61075, 3.8443], [0.0, 7.6886, 7.6886], [0.0, 9.61075, 9.61075], [1.92215, 7.6886, 9.61075], [1.92215, 9.61075, 7.6886], [3.8443, 0.0, 0.0], [3.8443, 1.92215, 1.92215], [5.76645, 0.0, 1.92215], [5.76645, 1.92215, 0.0], [3.8443, 0.0, 3.8443], [3.8443, 1.92215, 5.76645], [5.76645, 0.0, 5.76645], [5.76645, 1.92215, 3.8443], [3.8443, 0.0, 7.6886], [3.8443, 1.92215, 9.61075], [5.76645, 0.0, 9.61075], [5.76645, 1.92215, 7.6886], [3.8443, 3.8443, 0.0], [3.8443, 5.76645, 1.92215], [5.76645, 3.8443, 1.92215], [5.76645, 5.76645, 0.0], [3.8443, 3.8443, 3.8443], [3.8443, 5.76645, 5.76645], [5.76645, 3.8443, 5.76645], [5.76645, 5.76645, 3.8443], [3.8443, 3.8443, 7.6886], [3.8443, 5.76645, 9.61075], [5.76645, 3.8443, 9.61075], [5.76645, 5.76645, 7.6886], [3.8443, 7.6886, 0.0], [3.8443, 9.61075, 1.92215], [5.76645, 7.6886, 1.92215], [5.76645, 9.61075, 0.0], [3.8443, 7.6886, 3.8443], [3.8443, 9.61075, 5.76645], [5.76645, 7.6886, 5.76645], [5.76645, 9.61075, 3.8443], [3.8443, 7.6886, 7.6886], [3.8443, 9.61075, 9.61075], [5.76645, 7.6886, 9.61075], [5.76645, 9.61075, 7.6886], [7.6886, 0.0, 0.0], [7.6886, 1.92215, 1.92215], [9.61075, 0.0, 1.92215], [9.61075, 1.92215, 0.0], [7.6886, 0.0, 3.8443], [7.6886, 1.92215, 5.76645], [9.61075, 0.0, 5.76645], [9.61075, 1.92215, 3.8443], [7.6886, 0.0, 7.6886], [7.6886, 1.92215, 9.61075], [9.61075, 0.0, 9.61075], [9.61075, 1.92215, 7.6886], [7.6886, 3.8443, 0.0], [7.6886, 5.76645, 1.92215], [9.61075, 3.8443, 1.92215], [9.61075, 5.76645, 0.0], [7.6886, 3.8443, 3.8443], [7.6886, 5.76645, 5.76645], [9.61075, 3.8443, 5.76645], [9.61075, 5.76645, 3.8443], [7.6886, 3.8443, 7.6886], [7.6886, 5.76645, 9.61075], [9.61075, 3.8443, 9.61075], [9.61075, 5.76645, 7.6886], [7.6886, 7.6886, 0.0], [7.6886, 9.61075, 1.92215], [9.61075, 7.6886, 1.92215], [9.61075, 9.61075, 0.0], [7.6886, 7.6886, 3.8443], [7.6886, 9.61075, 5.76645], [9.61075, 7.6886, 5.76645], [9.61075, 9.61075, 3.8443], [7.6886, 7.6886, 7.6886], [7.6886, 9.61075, 9.61075], [9.61075, 7.6886, 9.61075], [9.61075, 9.61075, 7.6886]]}, "relaxed_by_dft_angstrom": {"symbols": ["Ir", "Ir", "Ir", "Ir", "Ir", "Ir", "Ir", "Ir", "Ir", "Ir", "Ir", "Ir", "Ir", "Ir", "Ir", "Ir", "Ir", "Ir", "Ir", "Ir", "Ir", "Ir", "Ir", "Ir", "Ir", "Ir", "Ir", "Ir", "Ir", "Ir", "Ir", "Ir", "Ir", "Ir", "Ir", "Ir", "Ir", "Ir", "Ir", "Ir", "Ir", "Ir", "Ir", "Ir", "Ir", "Ir", "Ir", "Ir", "Ir", "Ir", "Ir", "Ir", "Ir", "Ir", "Ir", "Ir", "Ir", "Ir", "Ir", "Ir", "Ir", "Ir", "Ir", "Ir", "Ir", "Ir", "Ir", "Ir", "Ir", "Ir", "Ir", "Ir", "Ir", "Ir", "Ir", "Ir", "Ir", "Ir", "Ir", "Ir", "Ir", "Ir", "Ir", "Ir", "Ir", "Ir", "Ir", "Ir", "Ir", "Ir", "Ir", "Ir", "Ir", "Ir", "Ir", "Ir", "Ir", "Ir", "Ir", "Ir", "Ir", "Ir", "Ir", "Ir", "Ir", "Ir", "Ir", "Ir"], "cell": [[11.5329, 0.0, 0.0], [0.0, 11.5329, 0.0], [0.0, 0.0, 11.5329]], "positions": [[-0.0, -0.0, -0.0], [-0.0, 1.92215, 1.92215], [1.92215, -0.0, 1.92215], [1.92215, 1.92215, -0.0], [-0.0, -0.0, 3.8443], [-0.0, 1.92215, 5.76645], [1.92215, -0.0, 5.76645], [1.92215, 1.92215, 3.8443], [-0.0, -0.0, 7.6886], [-0.0, 1.92215, 9.61075], [1.92215, -0.0, 9.61075], [1.92215, 1.92215, 7.6886], [-0.0, 3.8443, -0.0], [-0.0, 5.76645, 1.92215], [1.92215, 3.8443, 1.92215], [1.92215, 5.76645, -0.0], [-0.0, 3.8443, 3.8443], [-0.0, 5.76645, 5.76645], [1.92215, 3.8443, 5.76645], [1.92215, 5.76645, 3.8443], [-0.0, 3.8443, 7.6886], [-0.0, 5.76645, 9.61075], [1.92215, 3.8443, 9.61075], [1.92215, 5.76645, 7.6886], [-0.0, 7.6886, -0.0], [-0.0, 9.61075, 1.92215], [1.92215, 7.6886, 1.92215], [1.92215, 9.61075, -0.0], [-0.0, 7.6886, 3.8443], [-0.0, 9.61075, 5.76645], [1.92215, 7.6886, 5.76645], [1.92215, 9.61075, 3.8443], [-0.0, 7.6886, 7.6886], [-0.0, 9.61075, 9.61075], [1.92215, 7.6886, 9.61075], [1.92215, 9.61075, 7.6886], [3.8443, -0.0, -0.0], [3.8443, 1.92215, 1.92215], [5.76645, -0.0, 1.92215], [5.76645, 1.92215, -0.0], [3.8443, -0.0, 3.8443], [3.8443, 1.92215, 5.76645], [5.76645, -0.0, 5.76645], [5.76645, 1.92215, 3.8443], [3.8443, -0.0, 7.6886], [3.8443, 1.92215, 9.61075], [5.76645, -0.0, 9.61075], [5.76645, 1.92215, 7.6886], [3.8443, 3.8443, -0.0], [3.8443, 5.76645, 1.92215], [5.76645, 3.8443, 1.92215], [5.76645, 5.76645, -0.0], [3.8443, 3.8443, 3.8443], [3.8443, 5.76645, 5.76645], [5.76645, 3.8443, 5.76645], [5.76645, 5.76645, 3.8443], [3.8443, 3.8443, 7.6886], [3.8443, 5.76645, 9.61075], [5.76645, 3.8443, 9.61075], [5.76645, 5.76645, 7.6886], [3.8443, 7.6886, -0.0], [3.8443, 9.61075, 1.92215], [5.76645, 7.6886, 1.92215], [5.76645, 9.61075, -0.0], [3.8443, 7.6886, 3.8443], [3.8443, 9.61075, 5.76645], [5.76645, 7.6886, 5.76645], [5.76645, 9.61075, 3.8443], [3.8443, 7.6886, 7.6886], [3.8443, 9.61075, 9.61075], [5.76645, 7.6886, 9.61075], [5.76645, 9.61075, 7.6886], [7.6886, -0.0, -0.0], [7.6886, 1.92215, 1.92215], [9.61075, -0.0, 1.92215], [9.61075, 1.92215, -0.0], [7.6886, -0.0, 3.8443], [7.6886, 1.92215, 5.76645], [9.61075, -0.0, 5.76645], [9.61075, 1.92215, 3.8443], [7.6886, -0.0, 7.6886], [7.6886, 1.92215, 9.61075], [9.61075, -0.0, 9.61075], [9.61075, 1.92215, 7.6886], [7.6886, 3.8443, -0.0], [7.6886, 5.76645, 1.92215], [9.61075, 3.8443, 1.92215], [9.61075, 5.76645, -0.0], [7.6886, 3.8443, 3.8443], [7.6886, 5.76645, 5.76645], [9.61075, 3.8443, 5.76645], [9.61075, 5.76645, 3.8443], [7.6886, 3.8443, 7.6886], [7.6886, 5.76645, 9.61075], [9.61075, 3.8443, 9.61075], [9.61075, 5.76645, 7.6886], [7.6886, 7.6886, -0.0], [7.6886, 9.61075, 1.92215], [9.61075, 7.6886, 1.92215], [9.61075, 9.61075, -0.0], [7.6886, 7.6886, 3.8443], [7.6886, 9.61075, 5.76645], [9.61075, 7.6886, 5.76645], [9.61075, 9.61075, 3.8443], [7.6886, 7.6886, 7.6886], [7.6886, 9.61075, 9.61075], [9.61075, 7.6886, 9.61075], [9.61075, 9.61075, 7.6886]]}}, {"cell": "grain with one Sr", "site": "in place of one Ir, 12 neighbours at 2.81 Å and the next at 3.82", "energy_from_the_grain_eV": 0.0, "k_mesh": [6, 6, 6], "energy_eV": -1282064.9831093585, "stress_GPa": [[-2.6964, -0.0, -0.0], [-0.0, -2.6964, -0.0], [-0.0, -0.0, -2.6964]], "total_site_moment_bohr_magnetons": 0.0, "start_made_by": "relaxation in the learned potential PET-OMat", "start_angstrom": {"symbols": ["Sr", "Ir", "Ir", "Ir", "Ir", "Ir", "Ir", "Ir", "Ir", "Ir", "Ir", "Ir", "Ir", "Ir", "Ir", "Ir", "Ir", "Ir", "Ir", "Ir", "Ir", "Ir", "Ir", "Ir", "Ir", "Ir", "Ir", "Ir", "Ir", "Ir", "Ir", "Ir", "Ir", "Ir", "Ir", "Ir", "Ir", "Ir", "Ir", "Ir", "Ir", "Ir", "Ir", "Ir", "Ir", "Ir", "Ir", "Ir", "Ir", "Ir", "Ir", "Ir", "Ir", "Ir", "Ir", "Ir", "Ir", "Ir", "Ir", "Ir", "Ir", "Ir", "Ir", "Ir", "Ir", "Ir", "Ir", "Ir", "Ir", "Ir", "Ir", "Ir", "Ir", "Ir", "Ir", "Ir", "Ir", "Ir", "Ir", "Ir", "Ir", "Ir", "Ir", "Ir", "Ir", "Ir", "Ir", "Ir", "Ir", "Ir", "Ir", "Ir", "Ir", "Ir", "Ir", "Ir", "Ir", "Ir", "Ir", "Ir", "Ir", "Ir", "Ir", "Ir", "Ir", "Ir", "Ir", "Ir"], "cell": [[11.5329, 0.0, 0.0], [0.0, 11.5329, 0.0], [0.0, 0.0, 11.5329]], "positions": [[0.001142, 0.002503, 0.005775], [0.001142, 1.996887, 2.000159], [1.995525, 0.002503, 2.000159], [1.995525, 1.996887, 0.005775], [0.001142, 0.002503, 3.822952], [0.001142, 1.925968, 5.772225], [1.924606, 0.002503, 5.772225], [1.926039, 1.927401, 3.858607], [0.001142, 0.002503, 7.721498], [0.001142, 1.996887, 9.544291], [1.995525, 0.002503, 9.544291], [1.926039, 1.927401, 7.685843], [0.001142, 3.81968, 0.005775], [0.001142, 5.768953, 1.92924], [1.926039, 3.855335, 1.930672], [1.924606, 5.768953, 0.005775], [0.001142, 3.875499, 3.878771], [0.001142, 5.768953, 5.772225], [1.930516, 3.847526, 5.772225], [1.930516, 5.768953, 3.850798], [0.001142, 3.875499, 7.665679], [0.001142, 5.768953, 9.61521], [1.926039, 3.855335, 9.613778], [1.930516, 5.768953, 7.693652], [0.001142, 7.718226, 0.005775], [0.001142, 9.541019, 2.000159], [1.926039, 7.682571, 1.930672], [1.995525, 9.541019, 0.005775], [0.001142, 7.662407, 3.878771], [0.001142, 9.611939, 5.772225], [1.930516, 7.69038, 5.772225], [1.926039, 9.610506, 3.858607], [0.001142, 7.662407, 7.665679], [0.001142, 9.541019, 9.544291], [1.926039, 7.682571, 9.613778], [1.926039, 9.610506, 7.685843], [3.818319, 0.002503, 0.005775], [3.853974, 1.927401, 1.930672], [5.767592, 0.002503, 1.92924], [5.767592, 1.925968, 0.005775], [3.874138, 0.002503, 3.878771], [3.846165, 1.931877, 5.772225], [5.767592, 0.002503, 5.772225], [5.767592, 1.931877, 3.850798], [3.874138, 0.002503, 7.665679], [3.853974, 1.927401, 9.613778], [5.767592, 0.002503, 9.61521], [5.767592, 1.931877, 7.693652], [3.874138, 3.875499, 0.005775], [3.846165, 5.768953, 1.935149], [5.767592, 3.847526, 1.935149], [5.767592, 5.768953, 0.005775], [3.846749, 3.848111, 3.851383], [3.848076, 5.768953, 5.772225], [5.767592, 3.849438, 5.772225], [5.767592, 5.768953, 3.85271], [3.846749, 3.848111, 7.693067], [3.846165, 5.768953, 9.609301], [5.767592, 3.847526, 9.609301], [5.767592, 5.768953, 7.69174], [3.874138, 7.662407, 0.005775], [3.853974, 9.610506, 1.930672], [5.767592, 7.69038, 1.935149], [5.767592, 9.611939, 0.005775], [3.846749, 7.689795, 3.851383], [3.846165, 9.606029, 5.772225], [5.767592, 7.688468, 5.772225], [5.767592, 9.606029, 3.850798], [3.846749, 7.689795, 7.693067], [3.853974, 9.610506, 9.613778], [5.767592, 7.69038, 9.609301], [5.767592, 9.606029, 7.693652], [7.716864, 0.002503, 0.005775], [7.681209, 1.927401, 1.930672], [9.539658, 0.002503, 2.000159], [9.539658, 1.996887, 0.005775], [7.661046, 0.002503, 3.878771], [7.689019, 1.931877, 5.772225], [9.610577, 0.002503, 5.772225], [9.609144, 1.927401, 3.858607], [7.661046, 0.002503, 7.665679], [7.681209, 1.927401, 9.613778], [9.539658, 0.002503, 9.544291], [9.609144, 1.927401, 7.685843], [7.661046, 3.875499, 0.005775], [7.689019, 5.768953, 1.935149], [9.609144, 3.855335, 1.930672], [9.610577, 5.768953, 0.005775], [7.688434, 3.848111, 3.851383], [7.687107, 5.768953, 5.772225], [9.604667, 3.847526, 5.772225], [9.604667, 5.768953, 3.850798], [7.688434, 3.848111, 7.693067], [7.689019, 5.768953, 9.609301], [9.609144, 3.855335, 9.613778], [9.604667, 5.768953, 7.693652], [7.661046, 7.662407, 0.005775], [7.681209, 9.610506, 1.930672], [9.609144, 7.682571, 1.930672], [9.539658, 9.541019, 0.005775], [7.688434, 7.689795, 3.851383], [7.689019, 9.606029, 5.772225], [9.604667, 7.69038, 5.772225], [9.609144, 9.610506, 3.858607], [7.688434, 7.689795, 7.693067], [7.681209, 9.610506, 9.613778], [9.609144, 7.682571, 9.613778], [9.609144, 9.610506, 7.685843]]}, "relaxed_by_dft_angstrom": {"symbols": ["Sr", "Ir", "Ir", "Ir", "Ir", "Ir", "Ir", "Ir", "Ir", "Ir", "Ir", "Ir", "Ir", "Ir", "Ir", "Ir", "Ir", "Ir", "Ir", "Ir", "Ir", "Ir", "Ir", "Ir", "Ir", "Ir", "Ir", "Ir", "Ir", "Ir", "Ir", "Ir", "Ir", "Ir", "Ir", "Ir", "Ir", "Ir", "Ir", "Ir", "Ir", "Ir", "Ir", "Ir", "Ir", "Ir", "Ir", "Ir", "Ir", "Ir", "Ir", "Ir", "Ir", "Ir", "Ir", "Ir", "Ir", "Ir", "Ir", "Ir", "Ir", "Ir", "Ir", "Ir", "Ir", "Ir", "Ir", "Ir", "Ir", "Ir", "Ir", "Ir", "Ir", "Ir", "Ir", "Ir", "Ir", "Ir", "Ir", "Ir", "Ir", "Ir", "Ir", "Ir", "Ir", "Ir", "Ir", "Ir", "Ir", "Ir", "Ir", "Ir", "Ir", "Ir", "Ir", "Ir", "Ir", "Ir", "Ir", "Ir", "Ir", "Ir", "Ir", "Ir", "Ir", "Ir", "Ir", "Ir"], "cell": [[11.5329, 0.0, 0.0], [0.0, 11.5329, 0.0], [0.0, 0.0, 11.5329]], "positions": [[0.001142, 0.002503, 0.005775], [0.001142, 1.990594, 1.993866], [1.989233, 0.002503, 1.993866], [1.989233, 1.990594, 0.005775], [0.001142, 0.002503, 3.824485], [0.001142, 1.923233, 5.772225], [1.921872, 0.002503, 5.772225], [1.926745, 1.928106, 3.858214], [0.001142, 0.002503, 7.719965], [0.001142, 1.990594, 9.550584], [1.989233, 0.002503, 9.550584], [1.926745, 1.928106, 7.686236], [0.001142, 3.821213, 0.005775], [0.001142, 5.768953, 1.926505], [1.926745, 3.854942, 1.931378], [1.921872, 5.768953, 0.005775], [0.001142, 3.87532, 3.878591], [0.001142, 5.768953, 5.772225], [1.929853, 3.847749, 5.772225], [1.929853, 5.768953, 3.85102], [0.001142, 3.87532, 7.665859], [0.001142, 5.768953, 9.617945], [1.926745, 3.854942, 9.613072], [1.929853, 5.768953, 7.69343], [0.001142, 7.716693, 0.005775], [0.001142, 9.547312, 1.993866], [1.926745, 7.682964, 1.931378], [1.989233, 9.547312, 0.005775], [0.001142, 7.662587, 3.878591], [0.001142, 9.614673, 5.772225], [1.929853, 7.690158, 5.772225], [1.926745, 9.6098, 3.858214], [0.001142, 7.662587, 7.665859], [0.001142, 9.547312, 9.550584], [1.926745, 7.682964, 9.613072], [1.926745, 9.6098, 7.686236], [3.819851, 0.002503, 0.005775], [3.853581, 1.928106, 1.931378], [5.767592, 0.002503, 1.926505], [5.767592, 1.923233, 0.005775], [3.873958, 0.002503, 3.878591], [3.846387, 1.931215, 5.772225], [5.767592, 0.002503, 5.772225], [5.767592, 1.931215, 3.85102], [3.873958, 0.002503, 7.665859], [3.853581, 1.928106, 9.613072], [5.767592, 0.002503, 9.617945], [5.767592, 1.931215, 7.69343], [3.873958, 3.87532, 0.005775], [3.846387, 5.768953, 1.934487], [5.767592, 3.847749, 1.934487], [5.767592, 5.768953, 0.005775], [3.845674, 3.847035, 3.850307], [3.848239, 5.768953, 5.772225], [5.767592, 3.849601, 5.772225], [5.767592, 5.768953, 3.852873], [3.845674, 3.847035, 7.694143], [3.846387, 5.768953, 9.609963], [5.767592, 3.847749, 9.609963], [5.767592, 5.768953, 7.691577], [3.873958, 7.662587, 0.005775], [3.853581, 9.6098, 1.931378], [5.767592, 7.690158, 1.934487], [5.767592, 9.614673, 0.005775], [3.845674, 7.690871, 3.850307], [3.846387, 9.606691, 5.772225], [5.767592, 7.688305, 5.772225], [5.767592, 9.606691, 3.85102], [3.845674, 7.690871, 7.694143], [3.853581, 9.6098, 9.613072], [5.767592, 7.690158, 9.609963], [5.767592, 9.606691, 7.69343], [7.715332, 0.002503, 0.005775], [7.681603, 1.928106, 1.931378], [9.545951, 0.002503, 1.993866], [9.545951, 1.990594, 0.005775], [7.661225, 0.002503, 3.878591], [7.688796, 1.931215, 5.772225], [9.613312, 0.002503, 5.772225], [9.608439, 1.928106, 3.858214], [7.661225, 0.002503, 7.665859], [7.681603, 1.928106, 9.613072], [9.545951, 0.002503, 9.550584], [9.608439, 1.928106, 7.686236], [7.661225, 3.87532, 0.005775], [7.688796, 5.768953, 1.934487], [9.608439, 3.854942, 1.931378], [9.613312, 5.768953, 0.005775], [7.68951, 3.847035, 3.850307], [7.686944, 5.768953, 5.772225], [9.60533, 3.847749, 5.772225], [9.60533, 5.768953, 3.85102], [7.68951, 3.847035, 7.694143], [7.688796, 5.768953, 9.609963], [9.608439, 3.854942, 9.613072], [9.60533, 5.768953, 7.69343], [7.661225, 7.662587, 0.005775], [7.681603, 9.6098, 1.931378], [9.608439, 7.682964, 1.931378], [9.545951, 9.547312, 0.005775], [7.68951, 7.690871, 3.850307], [7.688796, 9.606691, 5.772225], [9.60533, 7.690158, 5.772225], [9.608439, 9.6098, 3.858214], [7.68951, 7.690871, 7.694143], [7.681603, 9.6098, 9.613072], [9.608439, 7.682964, 9.613072], [9.608439, 9.6098, 7.686236]]}}, {"cell": "clean Σ5(210) tilt boundary", "k_mesh": [4, 4, 2], "energy_eV": -1051473.5005912539, "stress_GPa": [[4.3526, 0.0093, -0.1325], [0.0093, 4.9771, -0.5506], [-0.1325, -0.5506, -0.8542]], "total_site_moment_bohr_magnetons": 0.0, "start_made_by": "relaxation in the learned potential PET-OMat", "start_angstrom": {"symbols": ["Ir", "Ir", "Ir", "Ir", "Ir", "Ir", "Ir", "Ir", "Ir", "Ir", "Ir", "Ir", "Ir", "Ir", "Ir", "Ir", "Ir", "Ir", "Ir", "Ir", "Ir", "Ir", "Ir", "Ir", "Ir", "Ir", "Ir", "Ir", "Ir", "Ir", "Ir", "Ir", "Ir", "Ir", "Ir", "Ir", "Ir", "Ir", "Ir", "Ir", "Ir", "Ir", "Ir", "Ir", "Ir", "Ir", "Ir", "Ir", "Ir", "Ir", "Ir", "Ir", "Ir", "Ir", "Ir", "Ir", "Ir", "Ir", "Ir", "Ir", "Ir", "Ir", "Ir", "Ir", "Ir", "Ir", "Ir", "Ir", "Ir", "Ir", "Ir", "Ir", "Ir", "Ir", "Ir", "Ir", "Ir", "Ir", "Ir", "Ir", "Ir", "Ir", "Ir", "Ir", "Ir", "Ir", "Ir", "Ir"], "cell": [[7.6886, 0.0, 0.0], [0.0, 8.596116, 0.0], [1.890114, -0.787977, 19.69206]], "positions": [[5.745089, 3.503248, 15.555771], [5.747424, 0.955729, 16.19717], [3.823644, 2.66085, 17.117439], [3.823365, 0.11737, 18.029207], [5.74536, 1.806899, 18.804414], [9.588914, -0.77176, 19.70333], [1.931605, 1.735617, 0.910186], [3.853599, 3.425146, 1.685393], [3.85332, 0.881667, 2.597161], [1.929541, 2.586787, 3.51743], [1.931875, 0.039269, 4.158829], [3.830864, 1.742707, 14.346239], [5.760221, 3.463011, 13.145209], [1.914911, 0.926556, 12.472252], [3.837182, 2.613787, 11.614304], [3.838353, 0.076797, 10.681749], [1.916332, 1.771258, 9.8573], [3.838612, 3.46572, 9.032851], [3.839782, 0.92873, 8.100296], [5.762053, 2.61596, 7.242348], [1.916743, 0.079505, 6.569391], [3.8461, 1.79981, 5.368361], [7.667239, 7.801306, 15.555771], [7.669574, 5.253787, 16.19717], [5.745794, 6.958908, 17.117439], [5.745515, 4.415428, 18.029207], [7.66751, 6.104957, 18.804414], [3.822464, 3.526299, 19.70333], [3.853755, 6.033675, 0.910186], [5.775749, 7.723204, 1.685393], [5.77547, 5.179725, 2.597161], [3.851691, 6.884845, 3.51743], [3.854025, 4.337327, 4.158829], [5.753014, 6.040765, 14.346239], [7.682371, 7.761069, 13.145209], [3.837061, 5.224614, 12.472252], [5.759332, 6.911845, 11.614304], [5.760503, 4.374855, 10.681749], [3.838482, 6.069316, 9.8573], [5.760762, 7.763778, 9.032851], [5.761932, 5.226788, 8.100296], [7.684203, 6.914018, 7.242348], [3.838893, 4.377563, 6.569391], [5.76825, 6.097868, 5.368361], [1.900789, 3.503248, 15.555771], [1.903124, 0.955729, 16.19717], [7.667944, 2.66085, 17.117439], [7.667665, 0.11737, 18.029207], [1.90106, 1.806899, 18.804414], [5.744614, -0.77176, 19.70333], [5.775905, 1.735617, 0.910186], [7.697899, 3.425146, 1.685393], [7.69762, 0.881667, 2.597161], [5.773841, 2.586787, 3.51743], [5.776175, 0.039269, 4.158829], [7.675164, 1.742707, 14.346239], [1.915921, 3.463011, 13.145209], [5.759211, 0.926556, 12.472252], [7.681482, 2.613787, 11.614304], [7.682653, 0.076797, 10.681749], [5.760632, 1.771258, 9.8573], [7.682912, 3.46572, 9.032851], [7.684082, 0.92873, 8.100296], [1.917753, 2.61596, 7.242348], [5.761043, 0.079505, 6.569391], [7.6904, 1.79981, 5.368361], [3.822939, 7.801306, 15.555771], [3.825274, 5.253787, 16.19717], [1.901494, 6.958908, 17.117439], [1.901215, 4.415428, 18.029207], [3.82321, 6.104957, 18.804414], [7.666764, 3.526299, 19.70333], [7.698055, 6.033675, 0.910186], [1.931449, 7.723204, 1.685393], [1.93117, 5.179725, 2.597161], [7.695991, 6.884845, 3.51743], [7.698325, 4.337327, 4.158829], [1.908714, 6.040765, 14.346239], [3.838071, 7.761069, 13.145209], [7.681361, 5.224614, 12.472252], [1.915032, 6.911845, 11.614304], [1.916203, 4.374855, 10.681749], [7.682782, 6.069316, 9.8573], [1.916462, 7.763778, 9.032851], [1.917632, 5.226788, 8.100296], [3.839903, 6.914018, 7.242348], [7.683193, 4.377563, 6.569391], [1.92395, 6.097868, 5.368361]]}, "relaxed_by_dft_angstrom": {"symbols": ["Ir", "Ir", "Ir", "Ir", "Ir", "Ir", "Ir", "Ir", "Ir", "Ir", "Ir", "Ir", "Ir", "Ir", "Ir", "Ir", "Ir", "Ir", "Ir", "Ir", "Ir", "Ir", "Ir", "Ir", "Ir", "Ir", "Ir", "Ir", "Ir", "Ir", "Ir", "Ir", "Ir", "Ir", "Ir", "Ir", "Ir", "Ir", "Ir", "Ir", "Ir", "Ir", "Ir", "Ir", "Ir", "Ir", "Ir", "Ir", "Ir", "Ir", "Ir", "Ir", "Ir", "Ir", "Ir", "Ir", "Ir", "Ir", "Ir", "Ir", "Ir", "Ir", "Ir", "Ir", "Ir", "Ir", "Ir", "Ir", "Ir", "Ir", "Ir", "Ir", "Ir", "Ir", "Ir", "Ir", "Ir", "Ir", "Ir", "Ir", "Ir", "Ir", "Ir", "Ir", "Ir", "Ir", "Ir", "Ir"], "cell": [[7.6886, 0.0, 0.0], [0.0, 8.596116, 0.0], [1.890114, -0.787977, 19.69206]], "positions": [[5.74507, 3.507151, 15.552543], [5.747005, 0.956034, 16.211395], [3.823816, 2.675228, 17.130633], [3.823173, 0.119091, 18.03017], [5.745044, 1.812595, 18.803664], [9.588914, -0.771759, 19.70333], [1.93192, 1.729922, 0.910936], [3.853791, 3.423425, 1.68443], [3.853148, 0.867288, 2.583967], [1.929959, 2.586482, 3.503205], [1.931894, 0.035366, 4.162057], [3.831095, 1.735178, 14.336162], [5.760134, 3.450643, 13.148311], [1.9144, 0.919624, 12.457436], [3.837119, 2.622709, 11.604818], [3.838188, 0.066675, 10.683471], [1.916332, 1.771258, 9.8573], [3.838776, 3.475842, 9.031129], [3.839846, 0.919807, 8.109782], [5.762564, 2.622892, 7.257164], [1.91683, 0.091873, 6.566289], [3.84587, 1.807338, 5.378438], [7.66722, 7.805209, 15.552543], [7.669155, 5.254092, 16.211395], [5.745966, 6.973286, 17.130633], [5.745323, 4.417149, 18.03017], [7.667194, 6.110653, 18.803664], [3.822464, 3.526299, 19.70333], [3.85407, 6.02798, 0.910936], [5.775941, 7.721483, 1.68443], [5.775298, 5.165346, 2.583967], [3.852109, 6.88454, 3.503205], [3.854044, 4.333424, 4.162057], [5.753245, 6.033236, 14.336162], [7.682284, 7.748701, 13.148311], [3.83655, 5.217682, 12.457436], [5.759269, 6.920767, 11.604818], [5.760338, 4.364733, 10.683471], [3.838482, 6.069316, 9.8573], [5.760926, 7.7739, 9.031129], [5.761996, 5.217865, 8.109782], [7.684714, 6.92095, 7.257164], [3.83898, 4.389931, 6.566289], [5.76802, 6.105396, 5.378438], [1.90077, 3.507151, 15.552543], [1.902705, 0.956034, 16.211395], [7.668116, 2.675228, 17.130633], [7.667473, 0.119091, 18.03017], [1.900744, 1.812595, 18.803664], [5.744614, -0.771759, 19.70333], [5.77622, 1.729922, 0.910936], [7.698091, 3.423425, 1.68443], [7.697448, 0.867288, 2.583967], [5.774259, 2.586482, 3.503205], [5.776194, 0.035366, 4.162057], [7.675395, 1.735178, 14.336162], [1.915834, 3.450643, 13.148311], [5.7587, 0.919624, 12.457436], [7.681419, 2.622709, 11.604818], [7.682488, 0.066675, 10.683471], [5.760632, 1.771258, 9.8573], [7.683076, 3.475842, 9.031129], [7.684146, 0.919807, 8.109782], [1.918264, 2.622892, 7.257164], [5.76113, 0.091873, 6.566289], [7.69017, 1.807338, 5.378438], [3.82292, 7.805209, 15.552543], [3.824855, 5.254092, 16.211395], [1.901666, 6.973286, 17.130633], [1.901023, 4.417149, 18.03017], [3.822894, 6.110653, 18.803664], [7.666764, 3.526299, 19.70333], [7.69837, 6.02798, 0.910936], [1.931641, 7.721483, 1.68443], [1.930998, 5.165346, 2.583967], [7.696409, 6.88454, 3.503205], [7.698344, 4.333424, 4.162057], [1.908945, 6.033236, 14.336162], [3.837984, 7.748701, 13.148311], [7.68085, 5.217682, 12.457436], [1.914969, 6.920767, 11.604818], [1.916038, 4.364733, 10.683471], [7.682782, 6.069316, 9.8573], [1.916626, 7.7739, 9.031129], [1.917696, 5.217865, 8.109782], [3.840414, 6.92095, 7.257164], [7.68328, 4.389931, 6.566289], [1.92372, 6.105396, 5.378438]]}}, {"cell": "Σ5(210) tilt boundary with one Sr", "site": "in place of one Ir, 0.0 Å from site 3, 12 neighbours at 2.93–2.97 Å and the next at 3.84", "energy_from_the_grain_eV": -2.92, "k_mesh": [4, 4, 2], "energy_eV": -1043079.6498078994, "stress_GPa": [[1.5235, 0.0112, -0.1526], [0.0112, 2.2306, -0.3588], [-0.1526, -0.3588, -4.9168]], "total_site_moment_bohr_magnetons": 0.0, "start_made_by": "relaxation in the learned potential PET-OMat", "start_angstrom": {"symbols": ["Ir", "Ir", "Ir", "Ir", "Ir", "Ir", "Ir", "Ir", "Ir", "Ir", "Ir", "Ir", "Ir", "Ir", "Ir", "Ir", "Ir", "Ir", "Ir", "Ir", "Ir", "Ir", "Ir", "Ir", "Ir", "Ir", "Ir", "Ir", "Ir", "Ir", "Ir", "Ir", "Ir", "Ir", "Ir", "Ir", "Ir", "Ir", "Ir", "Ir", "Ir", "Ir", "Ir", "Ir", "Ir", "Ir", "Ir", "Ir", "Ir", "Ir", "Ir", "Ir", "Ir", "Ir", "Ir", "Ir", "Ir", "Ir", "Ir", "Ir", "Ir", "Ir", "Ir", "Ir", "Ir", "Ir", "Ir", "Ir", "Ir", "Ir", "Ir", "Ir", "Ir", "Ir", "Ir", "Ir", "Ir", "Ir", "Ir", "Ir", "Ir", "Ir", "Ir", "Ir", "Ir", "Ir", "Ir", "Sr"], "cell": [[7.6886, 0.0, 0.0], [0.0, 8.596116, 0.0], [1.890114, -0.787977, 19.69206]], "positions": [[5.744082, 3.516938, 15.552023], [5.751874, 0.962459, 16.204984], [3.824257, 2.678319, 17.118264], [3.823988, 0.129026, 18.021522], [5.748075, 1.819679, 18.783487], [9.592857, -0.757528, 19.685791], [1.932307, 1.740936, 0.892289], [3.850552, 3.438122, 1.654048], [3.861935, 0.890679, 2.569069], [1.930568, 2.685031, 3.484475], [1.931158, 0.148897, 4.141034], [3.831523, 1.737591, 14.3487], [5.759799, 3.431734, 13.16488], [1.914375, 0.902999, 12.482918], [3.838156, 2.603954, 11.639208], [3.832541, 0.057333, 10.712496], [1.915886, 1.759537, 9.889375], [3.83755, 3.465217, 9.077871], [3.844546, 0.917149, 8.138098], [5.762314, 2.570851, 7.33134], [1.917589, 0.16796, 6.592211], [3.830743, 1.825974, 5.380151], [7.667925, 7.811806, 15.553188], [7.670422, 5.260032, 16.203668], [5.743739, 6.981765, 17.11973], [5.747323, 4.428955, 18.006775], [7.667359, 6.11908, 18.774757], [3.822973, 3.517638, 19.647806], [3.841353, 6.039467, 0.865869], [5.776417, 7.762542, 1.610352], [5.775636, 5.181681, 2.518562], [3.917646, 6.926881, 3.364018], [3.945792, 4.321126, 4.14323], [5.751297, 6.038739, 14.35038], [7.687784, 7.737449, 13.163038], [3.836255, 5.202657, 12.508218], [5.758511, 6.898924, 11.655025], [5.760184, 4.354466, 10.720743], [3.829553, 6.052161, 9.918709], [5.76091, 7.787746, 9.117703], [5.761718, 5.213784, 8.179112], [7.633424, 6.940154, 7.407447], [3.93055, 4.337791, 6.592162], [5.765971, 6.09093, 5.379641], [1.902547, 3.517684, 15.552314], [1.899567, 0.962698, 16.204399], [7.668883, 2.682981, 17.118316], [7.668152, 0.129964, 18.010012], [1.89873, 1.819611, 18.783194], [5.741272, -0.757598, 19.686214], [5.776789, 1.74873, 0.867995], [7.702624, 3.438816, 1.653054], [7.689666, 0.891846, 2.56913], [5.773827, 2.554893, 3.44679], [5.776361, 0.033304, 4.165478], [7.674138, 1.734566, 14.339377], [1.914383, 3.42591, 13.166203], [5.757404, 0.902367, 12.501166], [7.679502, 2.603052, 11.638734], [7.686838, 0.057176, 10.7114], [5.760252, 1.759263, 9.915783], [7.684004, 3.465369, 9.076413], [7.679294, 0.916989, 8.136425], [1.91775, 2.690559, 7.30203], [5.760408, 0.05663, 6.579002], [7.70496, 1.823792, 5.377686], [3.823022, 7.818246, 15.556989], [3.825182, 5.263312, 16.208621], [1.905025, 6.98162, 17.120346], [1.900374, 4.429858, 18.008482], [3.823626, 6.125133, 18.793865], [7.666839, 3.539598, 19.677973], [7.711334, 6.039481, 0.86524], [1.931712, 7.730187, 1.709398], [1.931107, 5.137737, 2.517681], [7.632563, 6.92727, 3.361686], [7.60239, 4.318214, 4.143777], [1.909937, 6.039928, 14.346569], [3.830646, 7.736989, 13.164926], [7.679751, 5.202905, 12.507867], [1.914924, 6.91103, 11.62833], [1.91511, 4.33717, 10.748002], [7.690843, 6.052701, 9.918172], [1.916087, 7.758992, 9.026374], [1.917388, 5.169361, 8.188301], [3.890266, 6.941994, 7.409001], [7.59244, 4.339741, 6.591397], [1.923521, 6.087234, 5.377274]]}, "relaxed_by_dft_angstrom": {"symbols": ["Ir", "Ir", "Ir", "Ir", "Ir", "Ir", "Ir", "Ir", "Ir", "Ir", "Ir", "Ir", "Ir", "Ir", "Ir", "Ir", "Ir", "Ir", "Ir", "Ir", "Ir", "Ir", "Ir", "Ir", "Ir", "Ir", "Ir", "Ir", "Ir", "Ir", "Ir", "Ir", "Ir", "Ir", "Ir", "Ir", "Ir", "Ir", "Ir", "Ir", "Ir", "Ir", "Ir", "Ir", "Ir", "Ir", "Ir", "Ir", "Ir", "Ir", "Ir", "Ir", "Ir", "Ir", "Ir", "Ir", "Ir", "Ir", "Ir", "Ir", "Ir", "Ir", "Ir", "Ir", "Ir", "Ir", "Ir", "Ir", "Ir", "Ir", "Ir", "Ir", "Ir", "Ir", "Ir", "Ir", "Ir", "Ir", "Ir", "Ir", "Ir", "Ir", "Ir", "Ir", "Ir", "Ir", "Ir", "Sr"], "cell": [[7.6886, 0.0, 0.0], [0.0, 8.596116, 0.0], [1.890114, -0.787977, 19.69206]], "positions": [[5.743148, 3.515935, 15.552871], [5.751787, 0.962506, 16.206112], [3.822073, 2.681062, 17.118001], [3.822063, 0.13243, 18.020317], [5.745479, 1.82401, 18.786676], [9.592992, -0.754036, 19.688319], [1.93062, 1.747932, 0.889582], [3.847552, 3.443362, 1.658168], [3.861865, 0.896072, 2.567728], [1.928427, 2.683275, 3.476548], [1.929749, 0.163895, 4.144641], [3.832044, 1.732439, 14.346485], [5.761513, 3.432563, 13.164973], [1.915485, 0.903505, 12.485294], [3.838851, 2.603655, 11.638609], [3.832404, 0.053345, 10.710711], [1.917524, 1.755918, 9.893893], [3.83751, 3.458265, 9.075367], [3.847282, 0.913113, 8.137958], [5.763557, 2.574685, 7.330104], [1.918765, 0.163745, 6.586096], [3.835312, 1.814912, 5.376466], [7.667177, 7.808658, 15.554961], [7.667386, 5.260568, 16.203644], [5.739871, 6.985208, 17.125282], [5.746702, 4.430456, 18.00853], [7.665323, 6.12046, 18.777784], [3.822058, 3.527267, 19.648333], [3.843345, 6.042866, 0.868761], [5.774647, 7.766975, 1.613018], [5.773634, 5.192709, 2.542138], [3.915939, 6.933475, 3.365663], [3.935511, 4.314967, 4.151337], [5.753613, 6.037767, 14.343503], [7.689051, 7.736182, 13.161291], [3.838318, 5.199146, 12.503926], [5.760222, 6.897246, 11.648955], [5.761664, 4.351574, 10.714891], [3.832722, 6.047914, 9.914158], [5.76192, 7.777432, 9.112468], [5.763482, 5.210808, 8.166511], [7.634228, 6.936622, 7.402523], [3.921732, 4.323374, 6.591002], [5.769871, 6.095959, 5.370721], [1.899523, 3.51493, 15.554666], [1.896718, 0.962208, 16.205796], [7.66753, 2.686388, 17.121908], [7.666459, 0.135434, 18.010121], [1.898039, 1.824412, 18.787199], [5.738587, -0.754065, 19.689151], [5.774823, 1.754958, 0.866242], [7.701722, 3.443536, 1.657699], [7.686272, 0.896039, 2.567829], [5.773441, 2.562936, 3.445356], [5.774057, 0.044335, 4.164611], [7.676024, 1.729381, 14.341936], [1.917025, 3.428438, 13.167373], [5.75932, 0.901223, 12.502036], [7.681826, 2.602861, 11.638767], [7.690201, 0.053615, 10.708758], [5.761688, 1.755375, 9.914255], [7.68656, 3.45875, 9.075352], [7.679041, 0.913397, 8.13726], [1.91901, 2.681163, 7.297985], [5.762349, 0.0564, 6.576992], [7.702368, 1.816269, 5.376282], [3.821204, 7.817871, 15.557392], [3.824638, 5.263541, 16.207207], [1.906103, 6.983692, 17.125191], [1.897894, 4.432679, 18.012801], [3.822739, 6.126367, 18.801391], [7.665448, 3.545584, 19.686662], [7.706677, 6.043435, 0.868906], [1.930447, 7.731661, 1.713469], [1.930014, 5.149067, 2.54241], [7.63098, 6.934311, 3.365122], [7.6109, 4.314432, 4.150486], [1.90961, 6.035536, 14.351194], [3.83355, 7.734068, 13.163757], [7.680914, 5.199165, 12.505284], [1.916234, 6.909223, 11.623891], [1.916513, 4.33585, 10.747682], [7.690896, 6.048428, 9.913975], [1.917925, 7.749382, 9.023853], [1.918558, 5.170297, 8.16485], [3.892345, 6.936567, 7.403979], [7.606006, 4.323672, 6.590676], [1.924258, 6.092898, 5.363685]]}}, {"cell": "Σ5(210) tilt boundary with one Sr", "site": "in place of one Ir, 0.6 Å from site 4, 15 neighbours at 2.78–3.48 Å and the next at 3.75", "energy_from_the_grain_eV": -2.617, "k_mesh": [4, 4, 2], "energy_eV": -1043079.4483486993, "stress_GPa": [[1.2393, 0.0275, -0.1316], [0.0275, 0.7872, 0.6163], [-0.1316, 0.6163, -2.7503]], "total_site_moment_bohr_magnetons": 0.0, "start_made_by": "relaxation in the learned potential PET-OMat", "start_angstrom": {"symbols": ["Ir", "Ir", "Ir", "Ir", "Ir", "Ir", "Ir", "Ir", "Ir", "Ir", "Ir", "Ir", "Ir", "Ir", "Ir", "Ir", "Ir", "Ir", "Ir", "Ir", "Ir", "Ir", "Ir", "Ir", "Ir", "Ir", "Ir", "Ir", "Ir", "Ir", "Ir", "Ir", "Ir", "Ir", "Ir", "Ir", "Ir", "Ir", "Ir", "Ir", "Ir", "Ir", "Ir", "Ir", "Ir", "Sr", "Ir", "Ir", "Ir", "Ir", "Ir", "Ir", "Ir", "Ir", "Ir", "Ir", "Ir", "Ir", "Ir", "Ir", "Ir", "Ir", "Ir", "Ir", "Ir", "Ir", "Ir", "Ir", "Ir", "Ir", "Ir", "Ir", "Ir", "Ir", "Ir", "Ir", "Ir", "Ir", "Ir", "Ir", "Ir", "Ir", "Ir", "Ir", "Ir", "Ir", "Ir", "Ir"], "cell": [[7.6886, 0.0, 0.0], [0.0, 8.596116, 0.0], [1.890114, -0.787977, 19.69206]], "positions": [[5.749331, 3.401613, 15.585419], [5.746283, 0.86007, 16.209357], [3.813205, 2.610028, 17.170599], [3.825701, -0.00604, 18.034893], [5.748343, 1.698845, 18.804922], [9.590999, -0.862688, 19.700194], [1.934618, 1.632497, 0.9219], [3.856396, 3.324288, 1.698255], [3.855641, 0.79364, 2.61845], [1.933208, 2.513881, 3.527511], [1.930181, -0.051215, 4.180154], [4.022442, 1.961211, 14.164511], [5.756289, 3.624544, 13.103184], [1.91248, 1.037007, 12.425433], [3.825975, 2.74715, 11.572989], [3.825162, 0.179049, 10.674416], [1.913454, 1.895642, 9.831067], [3.840475, 3.596843, 9.012234], [3.83778, 1.024877, 8.101784], [5.761252, 2.720232, 7.24954], [1.914565, 0.200942, 6.571609], [3.84187, 1.823731, 5.430226], [7.491594, 7.546643, 15.576487], [7.630046, 5.128885, 16.291895], [5.74896, 6.875187, 17.303033], [5.748136, 4.310601, 18.067473], [7.694239, 5.985927, 18.859918], [3.823188, 3.416983, 19.743797], [3.856868, 5.926533, 0.945912], [5.776051, 7.630011, 1.70539], [5.773079, 5.082081, 2.614286], [3.853246, 6.81324, 3.529857], [3.856882, 4.235671, 4.181819], [5.751755, 5.916093, 14.336671], [7.692656, 7.931535, 13.200495], [3.824728, 5.347871, 12.453563], [5.756615, 7.040196, 11.615517], [5.757152, 4.494256, 10.661373], [3.833124, 6.189568, 9.872046], [5.758159, 7.891874, 9.032306], [5.760049, 5.328211, 8.105375], [7.6829, 7.01758, 7.261024], [3.835543, 4.511826, 6.56736], [5.763462, 6.130348, 5.4258], [1.904106, 3.629996, 15.56061], [1.907958, 0.768465, 15.671859], [7.683319, 2.607849, 17.168757], [7.669437, -0.00618, 18.035139], [1.903367, 1.689429, 18.805663], [5.74659, -0.863111, 19.772305], [5.779049, 1.632838, 0.921906], [7.70053, 3.324414, 1.718378], [7.700035, 0.784245, 2.59262], [5.774908, 2.514194, 3.527799], [5.784076, -0.049719, 4.180791], [7.484168, 1.960186, 14.168258], [1.912328, 3.550216, 13.165372], [5.755944, 0.998789, 12.380282], [7.687415, 2.746988, 11.574171], [7.689615, 0.179626, 10.673836], [5.757688, 1.883196, 9.838824], [7.675887, 3.595839, 9.01363], [7.681264, 1.024773, 8.101627], [1.915067, 2.720326, 7.251494], [5.758384, 0.197874, 6.573353], [7.685663, 1.817592, 5.42118], [4.00651, 7.542995, 15.57734], [3.867755, 5.126847, 16.291418], [1.904132, 6.821116, 17.149373], [1.902781, 4.256596, 18.094014], [3.801426, 5.985962, 18.859012], [7.67032, 3.416813, 19.743577], [7.700966, 5.927214, 0.96664], [1.936506, 7.62983, 1.704977], [1.938302, 5.081421, 2.613541], [7.698642, 6.813456, 3.524563], [7.701769, 4.237741, 4.177937], [1.906798, 6.145824, 14.348009], [3.820681, 7.931471, 13.201537], [7.686772, 5.348172, 12.453619], [1.912645, 7.056833, 11.611488], [1.913175, 4.483492, 10.688356], [7.682394, 6.18954, 9.872033], [1.914073, 7.884902, 9.021532], [1.914941, 5.320345, 8.119493], [3.837582, 7.017782, 7.261693], [7.682176, 4.51224, 6.565774], [1.919639, 6.130262, 5.431919]]}, "relaxed_by_dft_angstrom": {"symbols": ["Ir", "Ir", "Ir", "Ir", "Ir", "Ir", "Ir", "Ir", "Ir", "Ir", "Ir", "Ir", "Ir", "Ir", "Ir", "Ir", "Ir", "Ir", "Ir", "Ir", "Ir", "Ir", "Ir", "Ir", "Ir", "Ir", "Ir", "Ir", "Ir", "Ir", "Ir", "Ir", "Ir", "Ir", "Ir", "Ir", "Ir", "Ir", "Ir", "Ir", "Ir", "Ir", "Ir", "Ir", "Ir", "Sr", "Ir", "Ir", "Ir", "Ir", "Ir", "Ir", "Ir", "Ir", "Ir", "Ir", "Ir", "Ir", "Ir", "Ir", "Ir", "Ir", "Ir", "Ir", "Ir", "Ir", "Ir", "Ir", "Ir", "Ir", "Ir", "Ir", "Ir", "Ir", "Ir", "Ir", "Ir", "Ir", "Ir", "Ir", "Ir", "Ir", "Ir", "Ir", "Ir", "Ir", "Ir", "Ir"], "cell": [[7.6886, 0.0, 0.0], [0.0, 8.596116, 0.0], [1.890114, -0.787977, 19.69206]], "positions": [[5.748923, 3.399535, 15.589909], [5.748522, 0.851009, 16.212046], [3.817133, 2.589307, 17.163119], [3.823026, -0.017681, 18.028062], [5.746892, 1.689728, 18.802908], [9.590744, -0.868419, 19.697045], [1.931832, 1.620848, 0.912471], [3.855634, 3.30914, 1.68926], [3.854922, 0.788483, 2.61321], [1.934946, 2.505159, 3.528322], [1.932808, -0.062938, 4.179672], [4.015828, 1.989404, 14.17165], [5.756138, 3.628436, 13.095309], [1.913018, 1.045979, 12.431224], [3.828941, 2.757866, 11.577809], [3.830838, 0.192577, 10.677547], [1.914927, 1.908896, 9.832224], [3.841194, 3.606266, 9.010534], [3.838761, 1.039658, 8.094601], [5.760406, 2.731054, 7.25167], [1.912415, 0.214664, 6.57112], [3.844729, 1.828175, 5.441715], [7.509209, 7.524912, 15.574126], [7.635609, 5.117159, 16.27786], [5.748051, 6.869277, 17.285626], [5.747154, 4.310615, 18.063231], [7.689215, 5.971888, 18.852618], [3.822792, 3.407573, 19.743056], [3.856114, 5.912792, 0.948683], [5.777485, 7.617429, 1.700705], [5.774817, 5.074548, 2.617026], [3.852596, 6.803066, 3.534716], [3.857009, 4.224297, 4.184038], [5.751854, 5.918207, 14.344092], [7.696463, 7.945479, 13.205318], [3.821927, 5.357523, 12.461167], [5.757047, 7.047907, 11.633076], [5.758121, 4.513063, 10.661181], [3.833325, 6.200062, 9.874826], [5.758176, 7.901079, 9.029531], [5.7601, 5.342543, 8.103368], [7.684555, 7.027822, 7.262088], [3.836427, 4.521276, 6.566671], [5.763234, 6.143111, 5.436459], [1.902168, 3.600942, 15.564433], [1.90686, 0.763147, 15.654636], [7.678838, 2.587842, 17.16192], [7.671333, -0.017497, 18.027568], [1.90301, 1.67771, 18.801696], [5.74634, -0.882605, 19.771513], [5.780186, 1.620204, 0.911492], [7.699425, 3.313685, 1.723132], [7.699932, 0.776004, 2.591349], [5.77322, 2.505442, 3.52771], [5.78082, -0.05999, 4.179846], [7.494071, 1.994862, 14.175351], [1.913186, 3.566556, 13.160094], [5.757048, 1.012074, 12.400093], [7.684834, 2.757563, 11.577509], [7.685586, 0.193396, 10.677453], [5.757639, 1.893413, 9.844971], [7.676679, 3.605323, 9.013078], [7.680572, 1.040417, 8.098409], [1.915519, 2.73152, 7.251487], [5.760955, 0.205755, 6.57342], [7.683476, 1.82915, 5.439148], [3.989347, 7.524088, 15.574316], [3.859962, 5.116563, 16.275179], [1.903474, 6.813233, 17.162344], [1.902691, 4.240026, 18.085486], [3.805359, 5.971904, 18.851788], [7.669523, 3.406913, 19.743333], [7.700214, 5.912712, 0.958484], [1.9336, 7.617578, 1.700094], [1.93601, 5.073874, 2.616397], [7.698303, 6.802996, 3.523199], [7.7014, 4.225611, 4.181842], [1.90841, 6.123419, 14.362033], [3.818882, 7.944921, 13.204716], [7.691326, 5.358449, 12.461808], [1.913051, 7.072607, 11.606072], [1.913784, 4.49795, 10.683742], [7.682937, 6.199902, 9.875453], [1.914962, 7.897094, 9.025721], [1.914788, 5.335723, 8.11361], [3.835846, 7.026539, 7.262697], [7.680943, 4.523681, 6.565175], [1.920499, 6.146476, 5.44506]]}}, {"cell": "clean Σ9(221) tilt boundary", "k_mesh": [4, 4, 2], "energy_eV": -1147066.0286513057, "stress_GPa": [[1.8334, -0.0, -0.0], [-0.0, 0.2645, -0.0], [-0.0, -0.0, -0.5815]], "total_site_moment_bohr_magnetons": 0.0, "start_made_by": "relaxation in the learned potential PET-OMat", "start_angstrom": {"symbols": ["Ir", "Ir", "Ir", "Ir", "Ir", "Ir", "Ir", "Ir", "Ir", "Ir", "Ir", "Ir", "Ir", "Ir", "Ir", "Ir", "Ir", "Ir", "Ir", "Ir", "Ir", "Ir", "Ir", "Ir", "Ir", "Ir", "Ir", "Ir", "Ir", "Ir", "Ir", "Ir", "Ir", "Ir", "Ir", "Ir", "Ir", "Ir", "Ir", "Ir", "Ir", "Ir", "Ir", "Ir", "Ir", "Ir", "Ir", "Ir", "Ir", "Ir", "Ir", "Ir", "Ir", "Ir", "Ir", "Ir", "Ir", "Ir", "Ir", "Ir", "Ir", "Ir", "Ir", "Ir", "Ir", "Ir", "Ir", "Ir", "Ir", "Ir", "Ir", "Ir", "Ir", "Ir", "Ir", "Ir", "Ir", "Ir", "Ir", "Ir", "Ir", "Ir", "Ir", "Ir", "Ir", "Ir", "Ir", "Ir", "Ir", "Ir", "Ir", "Ir", "Ir", "Ir", "Ir", "Ir"], "cell": [[8.154992, 0.0, -0.0], [-0.0, 8.154992, -0.0], [0.0, 0.0, 21.099792]], "positions": [[0.678684, 7.547526, 16.382604], [2.037849, 1.568102, 17.001145], [0.678684, 3.905621, 17.550378], [2.037849, 6.122814, 18.220064], [0.678684, 0.233562, 18.90288], [2.037849, 2.520916, 19.515899], [0.678684, 4.768518, 20.141892], [2.037849, 7.015633, 20.797578], [0.678684, 1.164961, 0.329285], [2.037849, 3.412075, 0.98497], [0.678684, 5.659678, 1.610963], [2.037849, 7.947032, 2.223982], [0.678684, 2.05778, 2.906798], [2.037849, 4.274973, 3.576485], [0.678684, 6.612492, 4.125717], [2.037849, 0.633068, 4.744258], [2.037849, 3.47003, 15.294155], [0.678684, 5.645598, 14.675613], [2.037849, 7.983117, 14.126381], [0.678684, 2.045318, 13.456694], [2.037849, 4.311058, 12.773879], [0.678684, 6.598411, 12.160859], [2.037849, 0.691023, 11.534866], [0.678684, 2.938137, 10.879181], [2.037849, 5.242457, 10.247682], [0.678684, 7.489571, 9.591996], [2.037849, 1.582182, 8.966003], [0.678684, 3.869536, 8.352984], [2.037849, 6.135276, 7.670168], [0.678684, 0.197477, 7.000481], [2.037849, 2.534996, 6.451249], [0.678684, 4.710563, 5.832708], [3.397014, 7.547526, 16.382604], [4.75618, 1.568102, 17.001145], [3.397014, 3.905621, 17.550378], [4.75618, 6.122814, 18.220064], [3.397014, 0.233562, 18.90288], [4.75618, 2.520916, 19.515899], [3.397014, 4.768518, 20.141892], [4.75618, 7.015633, 20.797578], [3.397014, 1.164961, 0.329285], [4.75618, 3.412075, 0.98497], [3.397014, 5.659678, 1.610963], [4.75618, 7.947032, 2.223982], [3.397014, 2.05778, 2.906798], [4.75618, 4.274973, 3.576485], [3.397014, 6.612492, 4.125717], [4.75618, 0.633068, 4.744258], [4.75618, 3.47003, 15.294155], [3.397014, 5.645598, 14.675613], [4.75618, 7.983117, 14.126381], [3.397014, 2.045318, 13.456694], [4.75618, 4.311058, 12.773879], [3.397014, 6.598411, 12.160859], [4.75618, 0.691023, 11.534866], [3.397014, 2.938137, 10.879181], [4.75618, 5.242457, 10.247682], [3.397014, 7.489571, 9.591996], [4.75618, 1.582182, 8.966003], [3.397014, 3.869536, 8.352984], [4.75618, 6.135276, 7.670168], [3.397014, 0.197477, 7.000481], [4.75618, 2.534996, 6.451249], [3.397014, 4.710563, 5.832708], [6.115345, 7.547526, 16.382604], [7.47451, 1.568102, 17.001145], [6.115345, 3.905621, 17.550378], [7.47451, 6.122814, 18.220064], [6.115345, 0.233562, 18.90288], [7.47451, 2.520916, 19.515899], [6.115345, 4.768518, 20.141892], [7.47451, 7.015633, 20.797578], [6.115345, 1.164961, 0.329285], [7.47451, 3.412075, 0.98497], [6.115345, 5.659678, 1.610963], [7.47451, 7.947032, 2.223982], [6.115345, 2.05778, 2.906798], [7.47451, 4.274973, 3.576485], [6.115345, 6.612492, 4.125717], [7.47451, 0.633068, 4.744258], [7.47451, 3.47003, 15.294155], [6.115345, 5.645598, 14.675613], [7.47451, 7.983117, 14.126381], [6.115345, 2.045318, 13.456694], [7.47451, 4.311058, 12.773879], [6.115345, 6.598411, 12.160859], [7.47451, 0.691023, 11.534866], [6.115345, 2.938137, 10.879181], [7.47451, 5.242457, 10.247682], [6.115345, 7.489571, 9.591996], [7.47451, 1.582182, 8.966003], [6.115345, 3.869536, 8.352984], [7.47451, 6.135276, 7.670168], [6.115345, 0.197477, 7.000481], [7.47451, 2.534996, 6.451249], [6.115345, 4.710563, 5.832708]]}, "relaxed_by_dft_angstrom": {"symbols": ["Ir", "Ir", "Ir", "Ir", "Ir", "Ir", "Ir", "Ir", "Ir", "Ir", "Ir", "Ir", "Ir", "Ir", "Ir", "Ir", "Ir", "Ir", "Ir", "Ir", "Ir", "Ir", "Ir", "Ir", "Ir", "Ir", "Ir", "Ir", "Ir", "Ir", "Ir", "Ir", "Ir", "Ir", "Ir", "Ir", "Ir", "Ir", "Ir", "Ir", "Ir", "Ir", "Ir", "Ir", "Ir", "Ir", "Ir", "Ir", "Ir", "Ir", "Ir", "Ir", "Ir", "Ir", "Ir", "Ir", "Ir", "Ir", "Ir", "Ir", "Ir", "Ir", "Ir", "Ir", "Ir", "Ir", "Ir", "Ir", "Ir", "Ir", "Ir", "Ir", "Ir", "Ir", "Ir", "Ir", "Ir", "Ir", "Ir", "Ir", "Ir", "Ir", "Ir", "Ir", "Ir", "Ir", "Ir", "Ir", "Ir", "Ir", "Ir", "Ir", "Ir", "Ir", "Ir", "Ir"], "cell": [[8.154992, 0.0, 0.0], [0.0, 8.154992, 0.0], [0.0, 0.0, 21.099792]], "positions": [[0.678684, 7.545888, 16.38492], [2.037849, 1.570684, 17.001406], [0.678684, 3.912919, 17.555837], [2.037849, 6.133328, 18.237597], [0.678684, 0.245421, 18.905398], [2.037849, 2.519576, 19.513213], [0.678684, 4.77002, 20.144828], [2.037849, 7.016906, 20.796733], [0.678684, 1.163688, 0.330129], [2.037849, 3.410573, 0.982035], [0.678684, 5.661018, 1.613649], [2.037849, 7.935173, 2.221464], [0.678684, 2.047265, 2.889265], [2.037849, 4.267675, 3.571025], [0.678684, 6.609909, 4.125457], [2.037849, 0.634706, 4.741943], [2.037849, 3.468392, 15.291839], [0.678684, 5.64818, 14.675353], [2.037849, 7.990415, 14.120921], [0.678684, 2.055832, 13.439161], [2.037849, 4.322917, 12.77136], [0.678684, 6.597072, 12.163545], [2.037849, 0.692524, 11.531931], [0.678684, 2.93941, 10.880025], [2.037849, 5.241184, 10.246837], [0.678684, 7.488069, 9.594932], [2.037849, 1.583522, 8.963317], [0.678684, 3.857677, 8.355502], [2.037849, 6.124761, 7.687701], [0.678684, 0.190179, 7.005941], [2.037849, 2.532413, 6.45151], [0.678684, 4.712202, 5.835024], [3.397014, 7.545888, 16.38492], [4.75618, 1.570684, 17.001406], [3.397014, 3.912919, 17.555837], [4.75618, 6.133328, 18.237597], [3.397014, 0.245421, 18.905398], [4.75618, 2.519576, 19.513213], [3.397014, 4.77002, 20.144828], [4.75618, 7.016906, 20.796733], [3.397014, 1.163688, 0.330129], [4.75618, 3.410573, 0.982035], [3.397014, 5.661018, 1.613649], [4.75618, 7.935173, 2.221464], [3.397014, 2.047265, 2.889265], [4.75618, 4.267675, 3.571025], [3.397014, 6.609909, 4.125457], [4.75618, 0.634706, 4.741943], [4.75618, 3.468392, 15.291839], [3.397014, 5.64818, 14.675353], [4.75618, 7.990415, 14.120921], [3.397014, 2.055832, 13.439161], [4.75618, 4.322917, 12.77136], [3.397014, 6.597072, 12.163545], [4.75618, 0.692524, 11.531931], [3.397014, 2.93941, 10.880025], [4.75618, 5.241184, 10.246837], [3.397014, 7.488069, 9.594932], [4.75618, 1.583522, 8.963317], [3.397014, 3.857677, 8.355502], [4.75618, 6.124761, 7.687701], [3.397014, 0.190179, 7.005941], [4.75618, 2.532413, 6.45151], [3.397014, 4.712202, 5.835024], [6.115345, 7.545888, 16.38492], [7.47451, 1.570684, 17.001406], [6.115345, 3.912919, 17.555837], [7.47451, 6.133328, 18.237597], [6.115345, 0.245421, 18.905398], [7.47451, 2.519576, 19.513213], [6.115345, 4.77002, 20.144828], [7.47451, 7.016906, 20.796733], [6.115345, 1.163688, 0.330129], [7.47451, 3.410573, 0.982035], [6.115345, 5.661018, 1.613649], [7.47451, 7.935173, 2.221464], [6.115345, 2.047265, 2.889265], [7.47451, 4.267675, 3.571025], [6.115345, 6.609909, 4.125457], [7.47451, 0.634706, 4.741943], [7.47451, 3.468392, 15.291839], [6.115345, 5.64818, 14.675353], [7.47451, 7.990415, 14.120921], [6.115345, 2.055832, 13.439161], [7.47451, 4.322917, 12.77136], [6.115345, 6.597072, 12.163545], [7.47451, 0.692524, 11.531931], [6.115345, 2.93941, 10.880025], [7.47451, 5.241184, 10.246837], [6.115345, 7.488069, 9.594932], [7.47451, 1.583522, 8.963317], [6.115345, 3.857677, 8.355502], [7.47451, 6.124761, 7.687701], [6.115345, 0.190179, 7.005941], [7.47451, 2.532413, 6.45151], [6.115345, 4.712202, 5.835024]]}}, {"cell": "Σ9(221) tilt boundary with one Sr", "site": "in place of one Ir, 0.6 Å from site 2, with like sites only 2.72 Å apart, 15 neighbours at 2.59–3.58 Å and the next at 3.86", "energy_from_the_grain_eV": -1.711, "k_mesh": [4, 4, 2], "energy_eV": -1138671.0353839204, "stress_GPa": [[-0.22, -0.0, -0.0], [-0.0, -2.774, -0.7458], [-0.0, -0.7458, -3.3091]], "total_site_moment_bohr_magnetons": 0.0, "start_made_by": "relaxation in the learned potential PET-OMat", "start_angstrom": {"symbols": ["Ir", "Ir", "Ir", "Ir", "Ir", "Ir", "Ir", "Ir", "Ir", "Ir", "Ir", "Ir", "Ir", "Ir", "Ir", "Ir", "Ir", "Ir", "Ir", "Ir", "Ir", "Ir", "Ir", "Ir", "Ir", "Ir", "Ir", "Ir", "Ir", "Ir", "Ir", "Ir", "Ir", "Ir", "Ir", "Ir", "Ir", "Ir", "Ir", "Ir", "Ir", "Ir", "Ir", "Ir", "Ir", "Ir", "Ir", "Ir", "Ir", "Ir", "Ir", "Ir", "Ir", "Ir", "Ir", "Ir", "Ir", "Ir", "Ir", "Ir", "Ir", "Ir", "Ir", "Ir", "Ir", "Ir", "Ir", "Ir", "Ir", "Ir", "Ir", "Ir", "Ir", "Ir", "Ir", "Ir", "Ir", "Ir", "Ir", "Ir", "Ir", "Sr", "Ir", "Ir", "Ir", "Ir", "Ir", "Ir", "Ir", "Ir", "Ir", "Ir", "Ir", "Ir", "Ir", "Ir"], "cell": [[8.154992, 0.0, 0.0], [0.0, 8.154992, 0.0], [0.0, 0.0, 21.099792]], "positions": [[0.656597, 7.61619, 16.365963], [2.038793, 1.619419, 17.068783], [0.674428, 4.029665, 17.481661], [2.038793, 6.201686, 18.236681], [0.688432, 0.275497, 18.949148], [2.038793, 2.585862, 19.536129], [0.673311, 4.835658, 20.140757], [2.038793, 7.055369, 20.826955], [0.688056, 1.210656, 0.359928], [2.038793, 3.473988, 0.981125], [0.678865, 5.706996, 1.634805], [2.038793, 7.967589, 2.244454], [0.683464, 2.091425, 2.901933], [2.038793, 4.308727, 3.566103], [0.678955, 6.637878, 4.157832], [2.038793, 0.665927, 4.73673], [2.038793, 3.387606, 15.251625], [0.735964, 5.596286, 14.657436], [2.038793, 7.911409, 14.085546], [0.69742, 2.009781, 13.359054], [2.038793, 4.253431, 12.728636], [0.664693, 6.540544, 12.161563], [2.038793, 0.623089, 11.48991], [0.679493, 2.889395, 10.835121], [2.038793, 5.198365, 10.225997], [0.676779, 7.442192, 9.567251], [2.038793, 1.54821, 8.9559], [0.677859, 3.828721, 8.336457], [2.038793, 6.091402, 7.677], [0.681768, 0.147047, 6.978423], [2.038793, 2.511034, 6.459199], [0.682069, 4.684587, 5.823748], [3.420989, 7.61619, 16.365963], [4.688709, 1.672629, 17.164729], [3.403158, 4.029665, 17.481661], [4.762818, 6.209107, 18.240878], [3.389153, 0.275497, 18.949148], [4.743035, 2.580531, 19.587968], [3.404274, 4.835658, 20.140757], [4.759878, 7.063862, 20.828494], [3.389529, 1.210656, 0.359928], [4.752504, 3.466533, 1.013146], [3.39872, 5.706996, 1.634805], [4.756767, 7.97477, 2.237513], [3.394122, 2.091425, 2.901933], [4.757278, 4.309573, 3.577511], [3.398631, 6.637878, 4.157832], [4.756678, 0.668358, 4.73506], [4.658429, 3.209321, 15.245281], [3.341621, 5.596286, 14.657436], [4.729308, 7.96467, 14.06541], [3.380165, 2.009781, 13.359054], [4.760718, 4.290295, 12.740226], [3.412893, 6.540544, 12.161563], [4.758042, 0.635968, 11.493931], [3.398092, 2.889395, 10.835121], [4.760526, 5.205515, 10.231479], [3.400806, 7.442192, 9.567251], [4.759153, 1.543871, 8.934327], [3.399726, 3.828721, 8.336457], [4.755819, 6.085462, 7.677469], [3.395818, 0.147047, 6.978423], [4.758119, 2.517639, 6.452076], [3.395517, 4.684587, 5.823748], [6.116289, 7.946916, 16.32672], [7.543869, 1.672629, 17.164729], [6.116289, 3.88439, 17.661757], [7.469759, 6.209107, 18.240878], [6.116289, 0.298585, 18.954286], [7.489542, 2.580531, 19.587968], [6.116289, 4.832941, 20.167484], [7.472699, 7.063862, 20.828494], [6.116289, 1.216095, 0.365911], [7.480074, 3.466533, 1.013146], [6.116289, 5.706871, 1.638863], [7.475811, 7.97477, 2.237513], [6.116289, 2.091144, 2.902876], [7.4753, 4.309573, 3.577511], [6.116289, 6.64125, 4.165805], [7.4759, 0.668358, 4.73506], [7.574149, 3.209321, 15.245281], [6.116289, 5.559964, 15.262799], [7.50327, 7.96467, 14.06541], [6.116289, 2.027163, 13.409511], [7.47186, 4.290295, 12.740226], [6.116289, 6.544303, 12.163073], [7.474536, 0.635968, 11.493931], [6.116289, 2.896486, 10.874392], [7.472051, 5.205515, 10.231479], [6.116289, 7.456007, 9.557432], [7.473424, 1.543871, 8.934327], [6.116289, 3.824063, 8.348708], [7.476759, 6.085462, 7.677469], [6.116289, 0.145821, 6.984969], [7.474458, 2.517639, 6.452076], [6.116289, 4.686171, 5.829651]]}, "relaxed_by_dft_angstrom": {"symbols": ["Ir", "Ir", "Ir", "Ir", "Ir", "Ir", "Ir", "Ir", "Ir", "Ir", "Ir", "Ir", "Ir", "Ir", "Ir", "Ir", "Ir", "Ir", "Ir", "Ir", "Ir", "Ir", "Ir", "Ir", "Ir", "Ir", "Ir", "Ir", "Ir", "Ir", "Ir", "Ir", "Ir", "Ir", "Ir", "Ir", "Ir", "Ir", "Ir", "Ir", "Ir", "Ir", "Ir", "Ir", "Ir", "Ir", "Ir", "Ir", "Ir", "Ir", "Ir", "Ir", "Ir", "Ir", "Ir", "Ir", "Ir", "Ir", "Ir", "Ir", "Ir", "Ir", "Ir", "Ir", "Ir", "Ir", "Ir", "Ir", "Ir", "Ir", "Ir", "Ir", "Ir", "Ir", "Ir", "Ir", "Ir", "Ir", "Ir", "Ir", "Ir", "Sr", "Ir", "Ir", "Ir", "Ir", "Ir", "Ir", "Ir", "Ir", "Ir", "Ir", "Ir", "Ir", "Ir", "Ir"], "cell": [[8.154992, 0.0, 0.0], [0.0, 8.154992, 0.0], [0.0, 0.0, 21.099792]], "positions": [[0.659188, 7.604324, 16.365113], [2.038793, 1.606798, 17.055285], [0.677684, 3.998789, 17.503011], [2.038793, 6.19109, 18.244182], [0.687842, 0.270362, 18.945502], [2.038793, 2.579944, 19.531302], [0.672757, 4.825967, 20.145471], [2.038793, 7.050013, 20.821457], [0.687545, 1.203382, 0.355921], [2.038793, 3.464379, 0.987427], [0.680573, 5.700873, 1.634186], [2.038793, 7.97081, 2.240678], [0.681425, 2.090091, 2.903633], [2.038793, 4.30572, 3.570074], [0.679964, 6.63736, 4.150701], [2.038793, 0.664264, 4.736714], [2.038793, 3.404161, 15.256614], [0.740831, 5.611227, 14.639834], [2.038793, 7.929876, 14.089306], [0.689968, 2.021227, 13.363515], [2.038793, 4.257079, 12.727465], [0.661214, 6.54931, 12.158369], [2.038793, 0.62959, 11.498589], [0.684063, 2.895589, 10.834439], [2.038793, 5.210293, 10.222459], [0.673561, 7.452627, 9.571041], [2.038793, 1.555176, 8.952086], [0.6789, 3.835776, 8.336186], [2.038793, 6.100253, 7.67825], [0.683214, 0.152791, 6.978788], [2.038793, 2.519666, 6.449774], [0.680289, 4.693434, 5.824042], [3.418398, 7.604324, 16.365113], [4.702226, 1.652863, 17.143586], [3.399902, 3.998789, 17.503011], [4.757476, 6.19205, 18.234343], [3.389744, 0.270362, 18.945502], [4.74478, 2.570889, 19.583098], [3.404828, 4.825967, 20.145471], [4.76133, 7.057388, 20.825964], [3.390041, 1.203382, 0.355921], [4.753314, 3.459639, 1.010203], [3.397013, 5.700873, 1.634186], [4.756315, 7.975426, 2.239232], [3.396161, 2.090091, 2.903633], [4.758077, 4.310227, 3.574411], [3.397622, 6.63736, 4.150701], [4.754709, 0.66388, 4.739827], [4.655698, 3.223625, 15.258048], [3.336754, 5.611227, 14.639834], [4.737204, 7.973621, 14.077624], [3.387618, 2.021227, 13.363515], [4.759705, 4.290151, 12.743605], [3.416371, 6.54931, 12.158369], [4.755759, 0.650687, 11.497107], [3.393523, 2.895589, 10.834439], [4.763265, 5.213573, 10.23306], [3.404025, 7.452627, 9.571041], [4.760093, 1.55194, 8.934501], [3.398685, 3.835776, 8.336186], [4.753192, 6.095537, 7.6727], [3.394372, 0.152791, 6.978788], [4.759737, 2.52469, 6.450208], [3.397296, 4.693434, 5.824042], [6.116289, 7.867548, 16.369875], [7.530352, 1.652863, 17.143586], [6.116289, 3.882025, 17.648512], [7.475102, 6.19205, 18.234343], [6.116289, 0.293799, 18.965912], [7.487798, 2.570889, 19.583098], [6.116289, 4.821512, 20.162506], [7.471248, 7.057388, 20.825964], [6.116289, 1.212471, 0.366355], [7.479263, 3.459639, 1.010203], [6.116289, 5.700468, 1.636711], [7.476263, 7.975426, 2.239232], [6.116289, 2.089989, 2.913063], [7.4745, 4.310227, 3.574411], [6.116289, 6.639244, 4.157113], [7.477869, 0.66388, 4.739827], [7.57688, 3.223625, 15.258048], [6.116289, 5.544336, 15.231793], [7.495374, 7.973621, 14.077624], [6.116289, 2.032622, 13.420523], [7.472873, 4.290151, 12.743605], [6.116289, 6.561478, 12.163867], [7.476819, 0.650687, 11.497107], [6.116289, 2.904305, 10.871037], [7.469313, 5.213573, 10.23306], [6.116289, 7.470949, 9.558162], [7.472485, 1.55194, 8.934501], [6.116289, 3.834885, 8.351487], [7.479385, 6.095537, 7.6727], [6.116289, 0.15482, 6.991898], [7.47284, 2.52469, 6.450208], [6.116289, 4.694334, 5.833151]]}}, {"cell": "Σ9(221) tilt boundary with one Sr", "site": "in place of one Ir, 0.5 Å from site 4, with like sites only 2.72 Å apart, 14 neighbours at 2.71–3.50 Å and the next at 3.77", "energy_from_the_grain_eV": -1.162, "k_mesh": [4, 4, 2], "energy_eV": -1138670.500145451, "stress_GPa": [[-1.4635, -0.0, -0.0], [-0.0, -3.2996, -0.0147], [-0.0, -0.0147, -2.9985]], "total_site_moment_bohr_magnetons": 0.0, "start_made_by": "relaxation in the learned potential PET-OMat", "start_angstrom": {"symbols": ["Ir", "Ir", "Ir", "Ir", "Ir", "Ir", "Ir", "Ir", "Ir", "Ir", "Ir", "Ir", "Ir", "Ir", "Ir", "Ir", "Ir", "Ir", "Ir", "Ir", "Ir", "Ir", "Ir", "Ir", "Ir", "Ir", "Ir", "Ir", "Sr", "Ir", "Ir", "Ir", "Ir", "Ir", "Ir", "Ir", "Ir", "Ir", "Ir", "Ir", "Ir", "Ir", "Ir", "Ir", "Ir", "Ir", "Ir", "Ir", "Ir", "Ir", "Ir", "Ir", "Ir", "Ir", "Ir", "Ir", "Ir", "Ir", "Ir", "Ir", "Ir", "Ir", "Ir", "Ir", "Ir", "Ir", "Ir", "Ir", "Ir", "Ir", "Ir", "Ir", "Ir", "Ir", "Ir", "Ir", "Ir", "Ir", "Ir", "Ir", "Ir", "Ir", "Ir", "Ir", "Ir", "Ir", "Ir", "Ir", "Ir", "Ir", "Ir", "Ir", "Ir", "Ir", "Ir", "Ir"], "cell": [[8.154992, 0.0, 0.0], [0.0, 8.154992, 0.0], [0.0, 0.0, 21.099792]], "positions": [[0.681126, 7.555406, 16.400104], [2.038793, 1.58011, 16.99388], [0.680919, 3.922079, 17.560944], [2.038793, 6.144996, 18.245149], [0.680949, 0.264099, 18.902776], [2.038793, 2.527455, 19.506642], [0.678986, 4.778074, 20.139223], [2.038793, 7.037807, 20.789299], [0.681665, 1.168958, 0.331936], [2.038793, 3.414339, 0.966242], [0.683245, 5.683027, 1.577833], [2.038793, 7.939523, 2.242653], [0.679851, 2.046978, 2.884666], [2.038793, 4.290324, 3.487562], [0.67533, 6.592263, 4.122299], [2.038793, 0.619641, 4.78897], [2.038793, 3.483179, 15.300981], [0.680727, 5.660452, 14.704925], [2.038793, 8.000478, 14.143398], [0.682055, 2.063603, 13.467516], [2.038793, 4.33004, 12.805487], [0.683353, 6.604896, 12.185441], [2.038793, 0.694544, 11.556255], [0.679968, 2.953725, 10.917948], [2.038793, 5.247491, 10.260721], [0.670951, 7.485521, 9.628327], [2.038793, 1.573409, 9.010469], [0.664182, 3.840307, 8.384827], [2.038793, 6.221047, 7.197979], [0.586526, 0.354875, 7.091049], [2.038793, 2.511334, 6.537858], [0.620628, 4.450983, 5.659123], [3.39646, 7.555406, 16.400104], [4.757291, 1.577611, 16.993985], [3.396668, 3.922079, 17.560944], [4.756545, 6.144003, 18.24165], [3.396637, 0.264099, 18.902776], [4.75719, 2.527534, 19.508479], [3.398601, 4.778074, 20.139223], [4.758014, 7.037176, 20.780412], [3.395922, 1.168958, 0.331936], [4.755406, 3.410524, 0.967277], [3.394342, 5.683027, 1.577833], [4.756361, 7.941671, 2.220851], [3.397736, 2.046978, 2.884666], [4.791658, 4.309774, 3.471363], [3.402256, 6.592263, 4.122299], [4.749649, 0.643391, 4.748604], [4.760529, 3.482831, 15.307706], [3.39686, 5.660452, 14.704925], [4.754861, 7.999711, 14.151556], [3.395531, 2.063603, 13.467516], [4.752738, 4.342145, 12.805991], [3.394234, 6.604896, 12.185441], [4.763265, 0.699367, 11.576442], [3.397619, 2.953725, 10.917948], [4.732857, 5.250102, 10.270464], [3.406635, 7.485521, 9.628327], [4.776532, 1.588331, 9.046164], [3.413404, 3.840307, 8.384827], [4.824831, 6.085407, 7.74922], [3.491061, 0.354875, 7.091049], [4.819913, 2.501464, 6.527713], [3.456959, 4.450983, 5.659123], [6.116289, 7.553262, 16.399365], [7.475288, 1.577611, 16.993985], [6.116289, 3.921132, 17.564396], [7.476033, 6.144003, 18.24165], [6.116289, 0.262725, 18.901989], [7.475389, 2.527534, 19.508479], [6.116289, 4.778505, 20.141355], [7.474564, 7.037176, 20.780412], [6.116289, 1.168571, 0.328567], [7.477172, 3.410524, 0.967277], [6.116289, 5.693424, 1.585163], [7.476218, 7.941671, 2.220851], [6.116289, 2.050546, 2.885542], [7.440921, 4.309774, 3.471363], [6.116289, 6.618371, 4.140589], [7.48293, 0.643391, 4.748604], [7.47205, 3.482831, 15.307706], [6.116289, 5.659897, 14.695051], [7.477717, 7.999711, 14.151556], [6.116289, 2.059099, 13.452792], [7.47984, 4.342145, 12.805991], [6.116289, 6.60576, 12.193022], [7.469313, 0.699367, 11.576442], [6.116289, 2.967568, 10.941669], [7.499722, 5.250102, 10.270464], [6.116289, 7.499254, 9.611246], [7.456046, 1.588331, 9.046164], [6.116289, 3.863143, 8.4178], [7.407748, 6.085407, 7.74922], [6.116289, 0.12209, 6.981567], [7.412665, 2.501464, 6.527713], [6.116289, 4.67091, 5.830862]]}, "relaxed_by_dft_angstrom": {"symbols": ["Ir", "Ir", "Ir", "Ir", "Ir", "Ir", "Ir", "Ir", "Ir", "Ir", "Ir", "Ir", "Ir", "Ir", "Ir", "Ir", "Ir", "Ir", "Ir", "Ir", "Ir", "Ir", "Ir", "Ir", "Ir", "Ir", "Ir", "Ir", "Sr", "Ir", "Ir", "Ir", "Ir", "Ir", "Ir", "Ir", "Ir", "Ir", "Ir", "Ir", "Ir", "Ir", "Ir", "Ir", "Ir", "Ir", "Ir", "Ir", "Ir", "Ir", "Ir", "Ir", "Ir", "Ir", "Ir", "Ir", "Ir", "Ir", "Ir", "Ir", "Ir", "Ir", "Ir", "Ir", "Ir", "Ir", "Ir", "Ir", "Ir", "Ir", "Ir", "Ir", "Ir", "Ir", "Ir", "Ir", "Ir", "Ir", "Ir", "Ir", "Ir", "Ir", "Ir", "Ir", "Ir", "Ir", "Ir", "Ir", "Ir", "Ir", "Ir", "Ir", "Ir", "Ir", "Ir", "Ir"], "cell": [[8.154992, 0.0, 0.0], [0.0, 8.154992, 0.0], [0.0, 0.0, 21.099792]], "positions": [[0.682092, 7.559288, 16.399446], [2.038793, 1.581977, 17.000775], [0.678979, 3.926774, 17.556466], [2.038793, 6.142886, 18.242471], [0.682643, 0.260319, 18.904265], [2.038793, 2.53196, 19.508394], [0.678624, 4.777497, 20.142051], [2.038793, 7.035132, 20.790638], [0.681048, 1.170709, 0.329447], [2.038793, 3.408505, 0.9735], [0.685116, 5.681086, 1.58297], [2.038793, 7.947345, 2.237793], [0.679216, 2.044421, 2.899556], [2.038793, 4.286093, 3.495372], [0.674555, 6.588578, 4.117544], [2.038793, 0.618607, 4.78164], [2.038793, 3.476244, 15.299751], [0.679934, 5.655485, 14.709223], [2.038793, 7.985243, 14.131724], [0.682205, 2.058505, 13.471843], [2.038793, 4.323532, 12.814967], [0.685299, 6.604593, 12.181062], [2.038793, 0.698186, 11.55828], [0.681207, 2.952926, 10.91218], [2.038793, 5.248349, 10.263507], [0.676291, 7.480683, 9.617831], [2.038793, 1.56659, 9.008824], [0.672121, 3.843395, 8.383072], [2.038793, 6.234487, 7.193196], [0.59477, 0.364408, 7.082224], [2.038793, 2.523529, 6.528082], [0.618532, 4.472993, 5.674591], [3.395494, 7.559288, 16.399446], [4.755854, 1.578025, 17.000009], [3.398608, 3.926774, 17.556466], [4.755533, 6.142465, 18.240472], [3.394944, 0.260319, 18.904265], [4.755969, 2.530248, 19.507688], [3.398963, 4.777497, 20.142051], [4.758471, 7.034874, 20.783429], [3.396538, 1.170709, 0.329447], [4.754127, 3.407839, 0.971061], [3.392471, 5.681086, 1.58297], [4.756099, 7.948035, 2.215493], [3.39837, 2.044421, 2.899556], [4.786347, 4.312581, 3.476686], [3.403032, 6.588578, 4.117544], [4.755044, 0.632791, 4.751444], [4.764441, 3.475728, 15.304521], [3.397652, 5.655485, 14.709223], [4.75401, 7.994598, 14.150965], [3.395382, 2.058505, 13.471843], [4.751476, 4.33994, 12.805057], [3.392287, 6.604593, 12.181062], [4.766166, 0.700372, 11.580365], [3.39638, 2.952926, 10.91218], [4.732374, 5.251546, 10.263666], [3.401295, 7.480683, 9.617831], [4.779938, 1.585796, 9.050593], [3.405465, 3.843395, 8.383072], [4.827191, 6.090331, 7.742651], [3.482817, 0.364408, 7.082224], [4.820581, 2.502112, 6.5256], [3.459055, 4.472993, 5.674591], [6.116289, 7.553213, 16.40014], [7.476724, 1.578025, 17.000009], [6.116289, 3.922036, 17.561969], [7.477045, 6.142465, 18.240472], [6.116289, 0.25914, 18.903801], [7.476609, 2.530248, 19.507688], [6.116289, 4.779992, 20.142836], [7.474107, 7.034874, 20.783429], [6.116289, 1.174491, 0.324304], [7.478452, 3.407839, 0.971061], [6.116289, 5.685884, 1.588789], [7.476479, 7.948035, 2.215493], [6.116289, 2.049375, 2.892852], [7.446231, 4.312581, 3.476686], [6.116289, 6.618819, 4.130098], [7.477535, 0.632791, 4.751444], [7.468138, 3.475728, 15.304521], [6.116289, 5.65913, 14.691698], [7.478568, 7.994598, 14.150965], [6.116289, 2.057237, 13.455944], [7.481103, 4.33994, 12.805057], [6.116289, 6.603478, 12.192443], [7.466412, 0.700372, 11.580365], [6.116289, 2.972487, 10.935771], [7.500205, 5.251546, 10.263666], [6.116289, 7.499038, 9.612447], [7.45264, 1.585796, 9.050593], [6.116289, 3.865431, 8.41046], [7.405387, 6.090331, 7.742651], [6.116289, 0.124154, 6.986944], [7.411997, 2.502112, 6.5256], [6.116289, 4.672098, 5.831792]]}}, {"cell": "clean Σ5(100) twist boundary", "k_mesh": [4, 4, 2], "energy_eV": -1194859.4701847893, "stress_GPa": [[1.1588, 0.0, -0.0], [0.0, 1.1588, -0.0], [-0.0, -0.0, -0.0754]], "total_site_moment_bohr_magnetons": 0.0, "start_made_by": "relaxation in the learned potential PET-OMat", "start_angstrom": {"symbols": ["Ir", "Ir", "Ir", "Ir", "Ir", "Ir", "Ir", "Ir", "Ir", "Ir", "Ir", "Ir", "Ir", "Ir", "Ir", "Ir", "Ir", "Ir", "Ir", "Ir", "Ir", "Ir", "Ir", "Ir", "Ir", "Ir", "Ir", "Ir", "Ir", "Ir", "Ir", "Ir", "Ir", "Ir", "Ir", "Ir", "Ir", "Ir", "Ir", "Ir", "Ir", "Ir", "Ir", "Ir", "Ir", "Ir", "Ir", "Ir", "Ir", "Ir", "Ir", "Ir", "Ir", "Ir", "Ir", "Ir", "Ir", "Ir", "Ir", "Ir", "Ir", "Ir", "Ir", "Ir", "Ir", "Ir", "Ir", "Ir", "Ir", "Ir", "Ir", "Ir", "Ir", "Ir", "Ir", "Ir", "Ir", "Ir", "Ir", "Ir", "Ir", "Ir", "Ir", "Ir", "Ir", "Ir", "Ir", "Ir", "Ir", "Ir", "Ir", "Ir", "Ir", "Ir", "Ir", "Ir", "Ir", "Ir", "Ir", "Ir"], "cell": [[8.154992, -2.718331, 0.0], [2.718331, 8.154992, 0.0], [0.0, 0.0, 19.742347]], "positions": [[7.869283, 2.595822, 15.988412], [2.447901, 2.577723, 15.988412], [2.449311, 5.312743, 15.67118], [10.605713, 5.329432, 15.988412], [7.902661, -0.125328, 15.988412], [9.24627, 3.935602, 17.812352], [3.807344, 3.971553, 17.812352], [6.508831, 1.234114, 17.812352], [1.090146, 1.235247, 17.849702], [9.263113, 1.236379, 17.812352], [10.581943, 5.308382, 0.010557], [7.881611, -0.101558, 0.010557], [7.890333, 2.572052, 0.010557], [2.471671, 2.598773, 0.010557], [2.449311, 5.312743, 0.010557], [1.090146, 1.235247, 1.913758], [9.263113, 1.236379, 1.951109], [9.24627, 3.935602, 1.951109], [3.807344, 3.971553, 1.951109], [6.508831, 1.234114, 1.951109], [2.447901, 2.577723, 3.775049], [2.449311, 5.312743, 4.09228], [5.169051, 2.611102, 3.775049], [7.902661, -0.125328, 3.775049], [7.869283, 2.595822, 3.775049], [8.715669, 2.313693, 13.646222], [2.73003, 3.424109, 13.646222], [10.323584, 4.483046, 13.646222], [7.056275, 0.1568, 13.646222], [1.090146, 1.235247, 13.963454], [2.449311, 5.312743, 11.784931], [4.635667, 3.695446, 11.822282], [6.784939, 2.062438, 11.822282], [8.987006, 0.408056, 11.822282], [8.417947, 4.211709, 11.822282], [7.087378, 0.163186, 9.88173], [1.090146, 1.235247, 9.88173], [8.684567, 2.307308, 9.88173], [2.736415, 3.393007, 9.88173], [10.317198, 4.514148, 9.88173], [8.987006, 0.408056, 7.941179], [2.981285, 1.493379, 7.941179], [2.449311, 5.312743, 7.978529], [4.635667, 3.695446, 7.941179], [6.784939, 2.062438, 7.941179], [2.73003, 3.424109, 6.117239], [10.323584, 4.483046, 6.117239], [7.056275, 0.1568, 6.117239], [1.090146, 1.235247, 5.800007], [8.715669, 2.313693, 6.117239], [2.432621, -0.122508, 15.988412], [7.884562, 5.296053, 15.988412], [5.167641, -0.123918, 15.67118], [5.169051, 2.611102, 15.988412], [5.184331, 5.311333, 15.988412], [3.809609, 1.217271, 17.812352], [6.525674, -1.465108, 17.812352], [3.7905, 6.670776, 17.812352], [6.526807, 3.953578, 17.849702], [6.544783, 6.673041, 17.812352], [5.145281, 2.590051, 0.010557], [5.163281, 5.335103, 0.010557], [2.453672, -0.146278, 0.010557], [7.908332, 5.317104, 0.010557], [5.167641, -0.123918, 0.010557], [6.526807, 3.953578, 1.913758], [6.544783, 6.673041, 1.951109], [3.809609, 1.217271, 1.951109], [6.525674, -1.465108, 1.951109], [3.7905, 6.670776, 1.951109], [7.884562, 5.296053, 3.775049], [5.167641, -0.123918, 4.09228], [10.605713, 5.329432, 3.775049], [5.184331, 5.311333, 3.775049], [2.432621, -0.122508, 3.775049], [3.279008, -0.404637, 13.646222], [8.166691, 6.14244, 13.646222], [4.886923, 1.764716, 13.646222], [4.337945, 5.593462, 13.646222], [6.526807, 3.953578, 13.963454], [5.167641, -0.123918, 11.784931], [7.353997, -1.741215, 11.822282], [4.066608, 7.499099, 11.822282], [6.268675, 5.844717, 11.822282], [2.981285, 1.493379, 11.822282], [4.369047, 5.599847, 9.88173], [6.526807, 3.953578, 9.88173], [3.247905, -0.411023, 9.88173], [8.173077, 6.111337, 9.88173], [4.880537, 1.795818, 9.88173], [6.268675, 5.844717, 7.941179], [8.417947, 4.211709, 7.941179], [5.167641, -0.123918, 7.978529], [7.353997, -1.741215, 7.941179], [4.066608, 7.499099, 7.941179], [8.166691, 6.14244, 6.117239], [4.886923, 1.764716, 6.117239], [4.337945, 5.593462, 6.117239], [6.526807, 3.953578, 5.800007], [3.279008, -0.404637, 6.117239]]}, "relaxed_by_dft_angstrom": {"symbols": ["Ir", "Ir", "Ir", "Ir", "Ir", "Ir", "Ir", "Ir", "Ir", "Ir", "Ir", "Ir", "Ir", "Ir", "Ir", "Ir", "Ir", "Ir", "Ir", "Ir", "Ir", "Ir", "Ir", "Ir", "Ir", "Ir", "Ir", "Ir", "Ir", "Ir", "Ir", "Ir", "Ir", "Ir", "Ir", "Ir", "Ir", "Ir", "Ir", "Ir", "Ir", "Ir", "Ir", "Ir", "Ir", "Ir", "Ir", "Ir", "Ir", "Ir", "Ir", "Ir", "Ir", "Ir", "Ir", "Ir", "Ir", "Ir", "Ir", "Ir", "Ir", "Ir", "Ir", "Ir", "Ir", "Ir", "Ir", "Ir", "Ir", "Ir", "Ir", "Ir", "Ir", "Ir", "Ir", "Ir", "Ir", "Ir", "Ir", "Ir", "Ir", "Ir", "Ir", "Ir", "Ir", "Ir", "Ir", "Ir", "Ir", "Ir", "Ir", "Ir", "Ir", "Ir", "Ir", "Ir", "Ir", "Ir", "Ir", "Ir"], "cell": [[8.154992, -2.718331, 0.0], [2.718331, 8.154992, 0.0], [0.0, 0.0, 19.742347]], "positions": [[7.865153, 2.603709, 15.983726], [2.440014, 2.573593, 15.983726], [2.449311, 5.312743, 15.682297], [10.6136, 5.333562, 15.983726], [7.906791, -0.133215, 15.983726], [9.245065, 3.939714, 17.816156], [3.808549, 3.967441, 17.816156], [6.512943, 1.235319, 17.816156], [1.090145, 1.235247, 17.852716], [9.259001, 1.235174, 17.816156], [10.582597, 5.306765, 0.010557], [7.879994, -0.102212, 0.010557], [7.89195, 2.572706, 0.010557], [2.471017, 2.60039, 0.010557], [2.449311, 5.312743, 0.010557], [1.090145, 1.235247, 1.910745], [9.259001, 1.235174, 1.947305], [9.245065, 3.939714, 1.947305], [3.808549, 3.967441, 1.947305], [6.512943, 1.235319, 1.947305], [2.440014, 2.573593, 3.779735], [2.449311, 5.312743, 4.081163], [5.176938, 2.615231, 3.779735], [7.906791, -0.133215, 3.779735], [7.865153, 2.603709, 3.779735], [8.723705, 2.317525, 13.650908], [2.726198, 3.432145, 13.650908], [10.327416, 4.47501, 13.650908], [7.04824, 0.152968, 13.650908], [1.090145, 1.235247, 13.952337], [2.449311, 5.312743, 11.781919], [4.632236, 3.692879, 11.818478], [6.787506, 2.059006, 11.818478], [8.984439, 0.411487, 11.818478], [8.421378, 4.214276, 11.818478], [7.088279, 0.161693, 9.88173], [1.090145, 1.235247, 9.88173], [8.683665, 2.308801, 9.88173], [2.734922, 3.392105, 9.88173], [10.318692, 4.51505, 9.88173], [8.984439, 0.411487, 7.944983], [2.984717, 1.495946, 7.944983], [2.449311, 5.312743, 7.981542], [4.632236, 3.692879, 7.944983], [6.787506, 2.059006, 7.944983], [2.726198, 3.432145, 6.112553], [10.327416, 4.47501, 6.112553], [7.04824, 0.152968, 6.112553], [1.090145, 1.235247, 5.811124], [8.723705, 2.317525, 6.112553], [2.428492, -0.114621, 15.983726], [7.876675, 5.291924, 15.983726], [5.167641, -0.123918, 15.682297], [5.176938, 2.615231, 15.983726], [5.188461, 5.303446, 15.983726], [3.808404, 1.221383, 17.816156], [6.526879, -1.46922, 17.816156], [3.794613, 6.671981, 17.816156], [6.526807, 3.953578, 17.852716], [6.540671, 6.671836, 17.816156], [5.145935, 2.588434, 0.010557], [5.161664, 5.334449, 0.010557], [2.455289, -0.145625, 0.010557], [7.907679, 5.318721, 0.010557], [5.167641, -0.123918, 0.010557], [6.526807, 3.953578, 1.910745], [6.540671, 6.671836, 1.947305], [3.808404, 1.221383, 1.947305], [6.526879, -1.46922, 1.947305], [3.794613, 6.671981, 1.947305], [7.876675, 5.291924, 3.779735], [5.167641, -0.123918, 4.081163], [10.6136, 5.333562, 3.779735], [5.188461, 5.303446, 3.779735], [2.428492, -0.114621, 3.779735], [3.287043, -0.400805, 13.650908], [8.162859, 6.150475, 13.650908], [4.890755, 1.75668, 13.650908], [4.329909, 5.58963, 13.650908], [6.526807, 3.953578, 13.952337], [5.167641, -0.123918, 11.781919], [7.350566, -1.743783, 11.818478], [4.069175, 7.495668, 11.818478], [6.266108, 5.848149, 11.818478], [2.984717, 1.495946, 11.818478], [4.369949, 5.598354, 9.88173], [6.526807, 3.953578, 9.88173], [3.247004, -0.40953, 9.88173], [8.171584, 6.110436, 9.88173], [4.88203, 1.796719, 9.88173], [6.266108, 5.848149, 7.944983], [8.421378, 4.214276, 7.944983], [5.167641, -0.123918, 7.981542], [7.350566, -1.743783, 7.944983], [4.069175, 7.495668, 7.944983], [8.162859, 6.150475, 6.112553], [4.890755, 1.75668, 6.112553], [4.329909, 5.58963, 6.112553], [6.526807, 3.953578, 5.811124], [3.287043, -0.400805, 6.112553]]}}, {"cell": "Σ5(100) twist boundary with one Sr", "site": "in place of one Ir, 0.0 Å from site 2, 12 neighbours at 2.86–2.94 Å and the next at 3.80", "energy_from_the_grain_eV": -2.047, "k_mesh": [4, 4, 2], "energy_eV": -1186464.8058315397, "stress_GPa": [[-1.2917, 0.0, -0.0], [0.0, -1.2917, -0.0], [-0.0, -0.0, -2.9576]], "total_site_moment_bohr_magnetons": 0.0, "start_made_by": "relaxation in the learned potential PET-OMat", "start_angstrom": {"symbols": ["Ir", "Ir", "Ir", "Ir", "Ir", "Ir", "Ir", "Ir", "Ir", "Ir", "Ir", "Ir", "Ir", "Ir", "Ir", "Ir", "Ir", "Ir", "Ir", "Ir", "Ir", "Ir", "Ir", "Ir", "Ir", "Ir", "Ir", "Ir", "Ir", "Ir", "Ir", "Ir", "Ir", "Ir", "Ir", "Ir", "Ir", "Ir", "Ir", "Ir", "Ir", "Ir", "Ir", "Ir", "Ir", "Ir", "Ir", "Ir", "Sr", "Ir", "Ir", "Ir", "Ir", "Ir", "Ir", "Ir", "Ir", "Ir", "Ir", "Ir", "Ir", "Ir", "Ir", "Ir", "Ir", "Ir", "Ir", "Ir", "Ir", "Ir", "Ir", "Ir", "Ir", "Ir", "Ir", "Ir", "Ir", "Ir", "Ir", "Ir", "Ir", "Ir", "Ir", "Ir", "Ir", "Ir", "Ir", "Ir", "Ir", "Ir", "Ir", "Ir", "Ir", "Ir", "Ir", "Ir", "Ir", "Ir", "Ir", "Ir"], "cell": [[8.154992, -2.718331, 0.0], [2.718331, 8.154992, 0.0], [0.0, 0.0, 19.742347]], "positions": [[7.866563, 2.607267, 15.98636], [2.440419, 2.572418, 15.985369], [2.450028, 5.316212, 15.691275], [10.614629, 5.341675, 15.985369], [7.912153, -0.130059, 15.985369], [9.248867, 3.943696, 17.80857], [3.806182, 3.970397, 17.80857], [6.514173, 1.235704, 17.80857], [1.090862, 1.238716, 17.850286], [9.260045, 1.236832, 17.811351], [10.585363, 5.314155, 0.004983], [7.884633, -0.100791, 0.004983], [7.897247, 2.581617, -0.010733], [2.469686, 2.599937, 0.004983], [2.450028, 5.316212, -0.007902], [1.090862, 1.238716, 1.94343], [9.257034, 1.249351, 1.927726], [9.214044, 3.921872, 1.897684], [3.841005, 3.992221, 1.897684], [6.49235, 1.270526, 1.897684], [2.480117, 2.640492, 3.703734], [2.450028, 5.316212, 4.09818], [5.178872, 2.621751, 3.771781], [7.844079, -0.090361, 3.703734], [7.862818, 2.608395, 3.771781], [8.727, 2.316323, 13.666522], [2.729105, 3.437455, 13.665703], [10.325943, 4.476638, 13.665703], [7.047116, 0.158627, 13.665703], [1.090862, 1.238716, 13.954409], [2.450028, 5.316212, 11.802032], [4.631269, 3.699673, 11.843871], [6.784898, 2.06079, 11.843871], [8.987291, 0.415784, 11.841301], [8.423779, 4.214419, 11.843871], [7.098094, 0.166683, 9.908593], [1.090862, 1.238716, 9.892393], [8.680323, 2.340774, 9.926168], [2.737159, 3.386475, 9.908593], [10.317888, 4.527618, 9.908593], [8.976728, 0.453916, 8.026101], [3.024394, 1.507843, 8.026101], [2.450028, 5.316212, 8.009955], [4.634691, 3.705254, 7.975128], [6.779317, 2.064212, 7.975128], [2.811228, 3.525353, 6.099301], [10.24382, 4.388739, 6.099301], [6.959218, 0.240749, 6.099301], [1.090862, 1.238716, 5.818101], [8.695459, 2.263521, 6.125644], [2.424565, -0.110839, 15.985369], [7.877303, 5.296086, 15.98636], [5.168358, -0.12045, 15.691275], [5.177744, 2.618006, 15.98636], [5.188485, 5.306826, 15.98636], [3.80731, 1.224525, 17.811351], [6.529407, -1.465424, 17.811351], [3.795003, 6.67726, 17.811351], [6.527524, 3.957046, 17.836539], [6.540874, 6.678389, 17.80857], [5.152094, 2.587323, -0.010733], [5.157801, 5.332475, -0.010733], [2.452084, -0.140108, 0.004983], [7.902954, 5.32677, -0.010733], [5.168358, -0.12045, -0.007902], [6.527524, 3.957046, 1.89606], [6.562698, 6.643567, 1.897684], [3.81983, 1.227537, 1.927726], [6.516887, -1.468436, 1.927726], [3.798014, 6.66474, 1.927726], [7.876175, 5.292341, 3.771781], [5.168358, -0.12045, 4.09818], [10.574931, 5.273601, 3.703734], [5.192229, 5.305698, 3.771781], [2.492639, -0.150537, 3.703734], [3.289602, -0.399526, 13.665703], [8.168246, 6.156521, 13.666522], [4.886802, 1.757571, 13.666522], [4.328048, 5.597769, 13.666522], [6.527524, 3.957046, 13.966085], [5.168358, -0.12045, 11.802032], [7.350456, -1.73818, 11.841301], [4.067757, 7.498309, 11.841301], [6.27015, 5.853302, 11.843871], [2.986262, 1.49728, 11.841301], [4.374725, 5.573318, 9.926168], [6.527524, 3.957046, 9.921463], [3.238622, -0.407582, 9.908593], [8.143797, 6.109847, 9.926168], [4.911251, 1.804246, 9.926168], [6.275731, 5.84988, 7.975128], [8.420357, 4.208838, 7.975128], [5.168358, -0.12045, 8.009955], [7.312324, -1.748743, 8.026101], [4.07832, 7.460177, 8.026101], [8.221048, 6.12498, 6.125644], [4.833999, 1.789111, 6.125644], [4.359589, 5.650572, 6.125644], [6.527524, 3.957046, 5.809039], [3.3775, -0.481648, 6.099301]]}, "relaxed_by_dft_angstrom": {"symbols": ["Ir", "Ir", "Ir", "Ir", "Ir", "Ir", "Ir", "Ir", "Ir", "Ir", "Ir", "Ir", "Ir", "Ir", "Ir", "Ir", "Ir", "Ir", "Ir", "Ir", "Ir", "Ir", "Ir", "Ir", "Ir", "Ir", "Ir", "Ir", "Ir", "Ir", "Ir", "Ir", "Ir", "Ir", "Ir", "Ir", "Ir", "Ir", "Ir", "Ir", "Ir", "Ir", "Ir", "Ir", "Ir", "Ir", "Ir", "Ir", "Sr", "Ir", "Ir", "Ir", "Ir", "Ir", "Ir", "Ir", "Ir", "Ir", "Ir", "Ir", "Ir", "Ir", "Ir", "Ir", "Ir", "Ir", "Ir", "Ir", "Ir", "Ir", "Ir", "Ir", "Ir", "Ir", "Ir", "Ir", "Ir", "Ir", "Ir", "Ir", "Ir", "Ir", "Ir", "Ir", "Ir", "Ir", "Ir", "Ir", "Ir", "Ir", "Ir", "Ir", "Ir", "Ir", "Ir", "Ir", "Ir", "Ir", "Ir", "Ir"], "cell": [[8.154992, -2.718331, 0.0], [2.718331, 8.154992, 0.0], [0.0, 0.0, 19.742347]], "positions": [[7.869464, 2.606828, 15.988485], [2.441564, 2.572894, 15.985094], [2.450028, 5.316212, 15.687929], [10.613484, 5.341199, 15.985094], [7.911676, -0.128914, 15.985094], [9.249701, 3.943541, 17.809296], [3.805347, 3.970551, 17.809296], [6.514019, 1.234869, 17.809296], [1.090862, 1.238716, 17.85214], [9.259605, 1.236151, 17.81304], [10.585833, 5.313496, 0.006069], [7.883974, -0.101263, 0.006069], [7.89313, 2.580108, -0.009101], [2.469215, 2.600596, 0.006069], [2.450028, 5.316212, -0.004063], [1.090862, 1.238716, 1.951889], [9.25727, 1.255057, 1.931724], [9.215034, 3.923812, 1.903439], [3.840014, 3.990281, 1.903439], [6.494289, 1.269537, 1.903439], [2.482631, 2.640007, 3.699948], [2.450028, 5.316212, 4.093128], [5.175482, 2.622591, 3.781247], [7.844564, -0.087847, 3.699948], [7.86198, 2.605005, 3.781247], [8.727399, 2.318951, 13.665297], [2.728651, 3.436633, 13.663225], [10.326397, 4.47746, 13.663225], [7.047937, 0.158173, 13.663225], [1.090862, 1.238716, 13.959697], [2.450028, 5.316212, 11.796744], [4.633511, 3.698209, 11.842949], [6.786361, 2.063033, 11.842949], [8.985951, 0.41649, 11.840344], [8.421537, 4.215884, 11.842949], [7.095651, 0.166768, 9.906905], [1.090862, 1.238716, 9.900281], [8.680579, 2.340333, 9.922135], [2.737245, 3.388919, 9.906905], [10.317803, 4.525174, 9.906905], [8.982585, 0.444205, 8.018105], [3.014683, 1.501985, 8.018105], [2.450028, 5.316212, 8.000192], [4.629352, 3.706543, 7.971665], [6.778027, 2.058874, 7.971665], [2.801632, 3.516569, 6.096659], [10.253415, 4.397524, 6.096659], [6.968001, 0.231155, 6.096659], [1.090862, 1.238716, 5.812077], [8.691123, 2.263425, 6.131695], [2.425041, -0.111986, 15.985094], [7.877742, 5.298987, 15.988485], [5.168358, -0.12045, 15.687929], [5.177306, 2.615106, 15.988485], [5.185584, 5.307264, 15.988485], [3.806628, 1.224966, 17.81304], [6.530088, -1.465865, 17.81304], [3.795443, 6.677942, 17.81304], [6.527524, 3.957046, 17.835813], [6.541029, 6.679224, 17.809296], [5.150585, 2.59144, -0.009101], [5.161918, 5.333985, -0.009101], [2.452743, -0.139637, 0.006069], [7.904463, 5.322652, -0.009101], [5.168358, -0.12045, -0.004063], [6.527524, 3.957046, 1.899451], [6.560759, 6.644556, 1.903439], [3.825535, 1.2273, 1.931724], [6.511182, -1.4682, 1.931724], [3.797778, 6.659035, 1.931724], [7.879566, 5.291502, 3.781247], [5.168358, -0.12045, 4.093128], [10.572417, 5.274086, 3.699948], [5.193068, 5.309088, 3.781247], [2.492153, -0.153053, 3.699948], [3.288779, -0.399072, 13.663225], [8.165619, 6.156921, 13.665297], [4.889429, 1.757171, 13.665297], [4.327649, 5.595141, 13.665297], [6.527524, 3.957046, 13.968323], [5.168358, -0.12045, 11.796744], [7.349749, -1.739519, 11.840344], [4.069097, 7.497602, 11.840344], [6.268687, 5.85106, 11.842949], [2.986968, 1.498619, 11.840344], [4.374469, 5.573759, 9.922135], [6.527524, 3.957046, 9.918021], [3.241066, -0.407667, 9.906905], [8.144237, 6.110102, 9.922135], [4.910811, 1.803991, 9.922135], [6.277021, 5.855219, 7.971665], [8.425696, 4.20755, 7.971665], [5.168358, -0.12045, 8.000192], [7.322034, -1.742884, 8.018105], [4.072463, 7.469888, 8.018105], [8.221146, 6.120645, 6.131695], [4.833902, 1.793448, 6.131695], [4.363925, 5.650668, 6.131695], [6.527524, 3.957046, 5.817085], [3.368716, -0.472054, 6.096659]]}}], "run_times": ["r²SCAN equation of state in the DFT code (1 atoms): 7 s on 16 vCPUs (AMD EPYC).", "vibrations with the learned potential PET-OMat (108 atoms): 88 s on 16 vCPUs (AMD EPYC).", "search for sites, and vibrations, with the learned potential PET-OMat, 4 runs (88 to 108 atoms): 78 to 198 s each on 16 vCPUs (AMD EPYC, Intel Xeon).", "r²SCAN relaxation, 10 runs (88 to 108 atoms): 32 to 573 s each on 16 vCPUs (AMD EPYC, Intel Xeon).", "search for the boundary's structure with the learned potential PET-OMat, 3 runs (88 to 100 atoms): 63 to 69 s each on 16 vCPUs (AMD EPYC)."]}